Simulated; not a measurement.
{"series": "A free film of monoclinic (P2₁/c) ZrO2 with (100) faces, 6 layers of cations thick, at its crystal's own lattice, with both faces ended alike", "what_changes": "the ending", "about": "These values are gathered from the members' own records, and the series may have further members that aren't given here. A pair of members is compared in the methods that have both. The methods disagree on it if two put it in opposite orders, each by more than any stated margin, and it's otherwise too close to tell if one is within that margin. Signs are counted likewise. A percentage is null where the mean size is within the margin. Agreement between methods doesn't show that they're right.", "quantities": [{"quantity": "the film's gap, in eV", "methods_and_checks": [{"for": ["bare"], "about": "Single points, in VASP unless another code is named, on r²SCAN+rVV10 structures that the learned potential PET-MAD searched, at 0 K with static nuclei. One-shot HSE06 is HSE06's energy and levels on r²SCAN+rVV10's orbitals, without self-consistency. The crystals' ionisation energies in HSE06, one-shot or self-consistent, against 9 from photoemission on oxides and GaN: 7% off on average (our mark is 10%), and 3 are too large in size; the changes between them are 71% off (mark 50%), and 24 of 27 go the right way. This missed our marks. A search with twice the effort, from another seed, found a lower form, by over 0.02 J/m², in 0 of 40 bare films that keep their phase. The largest gain was 0.00 J/m², or 0% of their mean surface energy. The records give the forms so found, but a film with no such start may have missed as much. One-shot gaps are wider than self-consistent ones by 10% in TiO2, 32% in CeO2, and within 5% of them in our other compounds that had both."}, {"for": ["1 × (H2O taken up) on each face", "2 × (H2O taken up) on each face", "3 × (H2O taken up) on each face", "4 × (H2O taken up) on each face", "1 × (HF taken up) on each face", "2 × (HF taken up) on each face", "1 × (HCl taken up) on each face", "2 × (HCl taken up) on each face", "1 × (NH3 taken up) on each face", "2 × (NH3 taken up) on each face", "1 × (O replaced by NH) on each face", "2 × (O replaced by NH) on each face"], "about": "Single points, in VASP unless another code is named, on r²SCAN+rVV10 structures that the learned potential PET-MAD searched, at 0 K with static nuclei. One-shot HSE06 is HSE06's energy and levels on r²SCAN+rVV10's orbitals, without self-consistency. The crystals' ionisation energies in HSE06, one-shot or self-consistent, against 9 from photoemission on oxides and GaN: 7% off on average (our mark is 10%), and 3 are too large in size; the changes between them are 71% off (mark 50%), and 24 of 27 go the right way. This missed our marks. A search with twice the effort, from another seed, found a lower form, by over 0.02 J/m², in 3 of 34 films with an ending or moved ions that keep their phase. The largest gain was 0.09 J/m², or 8% of their mean surface energy. The records give the forms so found, but a film with no such start may have missed as much. With hydrogen on the faces, the levels depend on which of several nearly tied arrangements is lowest. In 33 of our first 94 watered films with several forms, those within 0.1 eV of each other differed by over 0.5 eV in the vacuum's step, and by up to 1.9 eV, or 30% of an ionisation energy. One-shot gaps are wider than self-consistent ones by 10% in TiO2, 32% in CeO2, and within 5% of them in our other compounds that had both."}, {"for": ["1 × (O replaced by 2 F) on each face", "2 × (O replaced by 2 F) on each face", "1 × (3 O replaced by 2 N) on each face", "1 × (O added as a peroxide) on each face", "2 × (O added as a peroxide) on each face"], "about": "Single points, in VASP unless another code is named, on r²SCAN+rVV10 structures that the learned potential PET-MAD searched, at 0 K with static nuclei. One-shot HSE06 is HSE06's energy and levels on r²SCAN+rVV10's orbitals, without self-consistency. The crystals' ionisation energies in HSE06, one-shot or self-consistent, against 9 from photoemission on oxides and GaN: 7% off on average (our mark is 10%), and 3 are too large in size; the changes between them are 71% off (mark 50%), and 24 of 27 go the right way. This missed our marks. A search with twice the effort, from another seed, found a lower form, by over 0.02 J/m², in 3 of 34 films with an ending or moved ions that keep their phase. The largest gain was 0.09 J/m², or 8% of their mean surface energy. The records give the forms so found, but a film with no such start may have missed as much. One-shot gaps are wider than self-consistent ones by 10% in TiO2, 32% in CeO2, and within 5% of them in our other compounds that had both."}], "members": [{"member": "bare", "r²SCAN+rVV10": 3.94, "one-shot HSE06": 5.1, "HSE06": 4.99}, {"member": "1 × (H2O taken up) on each face", "r²SCAN+rVV10": 4.27, "one-shot HSE06": 5.45, "HSE06": 5.36}, {"member": "2 × (H2O taken up) on each face", "note": "It lies on another cut of the crystal than the one that breaks the fewest bonds, on which it ended higher or left its phase. Like films may lie on either cut, and a difference between them can be mainly due to that. The bare film that its change counts from lies on another cut of the crystal, so that change includes rearranging the film from one cut to the other.", "r²SCAN+rVV10": 4.16, "one-shot HSE06": 5.35, "HSE06": 5.25}, {"member": "3 × (H2O taken up) on each face", "note": "It lies on another cut of the crystal than the one that breaks the fewest bonds, on which it ended higher or left its phase. Like films may lie on either cut, and a difference between them can be mainly due to that. The bare film that its change counts from lies on another cut of the crystal, so that change includes rearranging the film from one cut to the other. Some of its molecules are on no cation, and its levels depend on how those are turned, so they aren't compared."}, {"member": "4 × (H2O taken up) on each face", "note": "It lies on another cut of the crystal than the one that breaks the fewest bonds, on which it ended higher or left its phase. Like films may lie on either cut, and a difference between them can be mainly due to that. The bare film that its change counts from lies on another cut of the crystal, so that change includes rearranging the film from one cut to the other. Some of its molecules are on no cation, and its levels depend on how those are turned, so they aren't compared."}, {"member": "1 × (HF taken up) on each face", "r²SCAN+rVV10": 4.29, "one-shot HSE06": 5.47, "HSE06": 5.37}, {"member": "2 × (HF taken up) on each face", "note": "It lies on another cut of the crystal than the one that breaks the fewest bonds, on which it ended higher or left its phase. Like films may lie on either cut, and a difference between them can be mainly due to that. The bare film that its change counts from lies on another cut of the crystal, so that change includes rearranging the film from one cut to the other.", "r²SCAN+rVV10": 4.2, "one-shot HSE06": 5.39, "HSE06": 5.3}, {"member": "1 × (HCl taken up) on each face", "r²SCAN+rVV10": 3.86, "one-shot HSE06": 5.01, "HSE06": 4.86}, {"member": "2 × (HCl taken up) on each face", "r²SCAN+rVV10": 3.64, "one-shot HSE06": 4.72, "HSE06": 4.56}, {"member": "1 × (NH3 taken up) on each face", "r²SCAN+rVV10": 3.9, "one-shot HSE06": 5.07, "HSE06": 4.96}, {"member": "2 × (NH3 taken up) on each face", "note": "The first empty level of the film lies so near the vacuum's that it may be a state of the vacuum.", "r²SCAN+rVV10": 4.09, "one-shot HSE06": 4.72, "HSE06": 4.62}, {"member": "1 × (O replaced by 2 F) on each face", "r²SCAN+rVV10": 4.3, "one-shot HSE06": 5.48, "HSE06": 5.38}, {"member": "2 × (O replaced by 2 F) on each face", "note": "It lies on another cut of the crystal than the one that breaks the fewest bonds, on which it ended higher or left its phase. Like films may lie on either cut, and a difference between them can be mainly due to that. The bare film that its change counts from lies on another cut of the crystal, so that change includes rearranging the film from one cut to the other.", "r²SCAN+rVV10": 4.24, "one-shot HSE06": 5.43, "HSE06": 5.33}, {"member": "1 × (O replaced by NH) on each face", "r²SCAN+rVV10": 4.09, "one-shot HSE06": 5.15, "HSE06": 5.09}, {"member": "2 × (O replaced by NH) on each face", "r²SCAN+rVV10": 3.8, "one-shot HSE06": 4.84, "HSE06": 4.78}, {"member": "1 × (3 O replaced by 2 N) on each face", "r²SCAN+rVV10": 3.02, "one-shot HSE06": 3.92, "HSE06": 3.84}, {"member": "1 × (O added as a peroxide) on each face", "r²SCAN+rVV10": 3.63, "one-shot HSE06": 4.87, "HSE06": 4.76}, {"member": "2 × (O added as a peroxide) on each face", "r²SCAN+rVV10": 3.07, "one-shot HSE06": 4.32, "HSE06": 4.12}], "agreement": {"margin": 0.05, "all methods": {"on_each_member's_sign": {"agree": 16, "disagree": 0}, "on_each_pair's_order": {"agree": 99, "disagree": 5, "too_close_to_tell": 16}}, "one-shot HSE06 against r²SCAN+rVV10": {"on_each_member's_sign": {"agree": 16, "disagree": 0}, "on_each_pair's_order": {"agree": 99, "disagree": 5, "too_close_to_tell": 16}, "mean_difference": 1.11, "mean_absolute_difference_as_percent_of_the_mean_size": 28.5, "mean_absolute_difference_in_changes_between_members_as_percent_of_their_mean_size": 33.4}, "HSE06 against r²SCAN+rVV10": {"on_each_member's_sign": {"agree": 16, "disagree": 0}, "on_each_pair's_order": {"agree": 101, "disagree": 5, "too_close_to_tell": 14}, "mean_difference": 1.0, "mean_absolute_difference_as_percent_of_the_mean_size": 25.7, "mean_absolute_difference_in_changes_between_members_as_percent_of_their_mean_size": 31.7}}}, {"quantity": "the crystal's ionisation energy through the film's faces, as their mean, in eV", "methods_and_checks": [{"for": ["bare"], "about": "Single points, in VASP unless another code is named, on r²SCAN+rVV10 structures that the learned potential PET-MAD searched, at 0 K with static nuclei. One-shot HSE06 is HSE06's energy and levels on r²SCAN+rVV10's orbitals, without self-consistency. The crystals' ionisation energies in HSE06, one-shot or self-consistent, against 9 from photoemission on oxides and GaN: 7% off on average (our mark is 10%), and 3 are too large in size; the changes between them are 71% off (mark 50%), and 24 of 27 go the right way. This missed our marks. A search with twice the effort, from another seed, found a lower form, by over 0.02 J/m², in 0 of 40 bare films that keep their phase. The largest gain was 0.00 J/m², or 0% of their mean surface energy. The records give the forms so found, but a film with no such start may have missed as much. One-shot gaps are wider than self-consistent ones by 10% in TiO2, 32% in CeO2, and within 5% of them in our other compounds that had both."}, {"for": ["1 × (H2O taken up) on each face", "2 × (H2O taken up) on each face", "3 × (H2O taken up) on each face", "4 × (H2O taken up) on each face", "1 × (HF taken up) on each face", "2 × (HF taken up) on each face", "1 × (HCl taken up) on each face", "2 × (HCl taken up) on each face", "1 × (NH3 taken up) on each face", "2 × (NH3 taken up) on each face", "1 × (O replaced by NH) on each face", "2 × (O replaced by NH) on each face"], "about": "Single points, in VASP unless another code is named, on r²SCAN+rVV10 structures that the learned potential PET-MAD searched, at 0 K with static nuclei. One-shot HSE06 is HSE06's energy and levels on r²SCAN+rVV10's orbitals, without self-consistency. The crystals' ionisation energies in HSE06, one-shot or self-consistent, against 9 from photoemission on oxides and GaN: 7% off on average (our mark is 10%), and 3 are too large in size; the changes between them are 71% off (mark 50%), and 24 of 27 go the right way. This missed our marks. A search with twice the effort, from another seed, found a lower form, by over 0.02 J/m², in 3 of 34 films with an ending or moved ions that keep their phase. The largest gain was 0.09 J/m², or 8% of their mean surface energy. The records give the forms so found, but a film with no such start may have missed as much. With hydrogen on the faces, the levels depend on which of several nearly tied arrangements is lowest. In 33 of our first 94 watered films with several forms, those within 0.1 eV of each other differed by over 0.5 eV in the vacuum's step, and by up to 1.9 eV, or 30% of an ionisation energy. One-shot gaps are wider than self-consistent ones by 10% in TiO2, 32% in CeO2, and within 5% of them in our other compounds that had both."}, {"for": ["1 × (O replaced by 2 F) on each face", "2 × (O replaced by 2 F) on each face", "1 × (3 O replaced by 2 N) on each face", "1 × (O added as a peroxide) on each face", "2 × (O added as a peroxide) on each face"], "about": "Single points, in VASP unless another code is named, on r²SCAN+rVV10 structures that the learned potential PET-MAD searched, at 0 K with static nuclei. One-shot HSE06 is HSE06's energy and levels on r²SCAN+rVV10's orbitals, without self-consistency. The crystals' ionisation energies in HSE06, one-shot or self-consistent, against 9 from photoemission on oxides and GaN: 7% off on average (our mark is 10%), and 3 are too large in size; the changes between them are 71% off (mark 50%), and 24 of 27 go the right way. This missed our marks. A search with twice the effort, from another seed, found a lower form, by over 0.02 J/m², in 3 of 34 films with an ending or moved ions that keep their phase. The largest gain was 0.09 J/m², or 8% of their mean surface energy. The records give the forms so found, but a film with no such start may have missed as much. One-shot gaps are wider than self-consistent ones by 10% in TiO2, 32% in CeO2, and within 5% of them in our other compounds that had both."}], "members": [{"member": "bare", "r²SCAN+rVV10": 7.78, "one-shot HSE06": 8.51, "HSE06": 8.52}, {"member": "1 × (H2O taken up) on each face", "r²SCAN+rVV10": 6.91, "one-shot HSE06": 7.65, "HSE06": 7.69}, {"member": "2 × (H2O taken up) on each face", "note": "It lies on another cut of the crystal than the one that breaks the fewest bonds, on which it ended higher or left its phase. Like films may lie on either cut, and a difference between them can be mainly due to that. The bare film that its change counts from lies on another cut of the crystal, so that change includes rearranging the film from one cut to the other.", "r²SCAN+rVV10": 5.34, "one-shot HSE06": 6.08, "HSE06": 6.02}, {"member": "3 × (H2O taken up) on each face", "note": "It lies on another cut of the crystal than the one that breaks the fewest bonds, on which it ended higher or left its phase. Like films may lie on either cut, and a difference between them can be mainly due to that. The bare film that its change counts from lies on another cut of the crystal, so that change includes rearranging the film from one cut to the other. Some of its molecules are on no cation, and its levels depend on how those are turned, so they aren't compared."}, {"member": "4 × (H2O taken up) on each face", "note": "It lies on another cut of the crystal than the one that breaks the fewest bonds, on which it ended higher or left its phase. Like films may lie on either cut, and a difference between them can be mainly due to that. The bare film that its change counts from lies on another cut of the crystal, so that change includes rearranging the film from one cut to the other. Some of its molecules are on no cation, and its levels depend on how those are turned, so they aren't compared."}, {"member": "1 × (HF taken up) on each face", "r²SCAN+rVV10": 8.23, "one-shot HSE06": 8.96, "HSE06": 9.02}, {"member": "2 × (HF taken up) on each face", "note": "It lies on another cut of the crystal than the one that breaks the fewest bonds, on which it ended higher or left its phase. Like films may lie on either cut, and a difference between them can be mainly due to that. The bare film that its change counts from lies on another cut of the crystal, so that change includes rearranging the film from one cut to the other.", "r²SCAN+rVV10": 6.63, "one-shot HSE06": 7.36, "HSE06": 7.34}, {"member": "1 × (HCl taken up) on each face", "r²SCAN+rVV10": 8.69, "one-shot HSE06": 9.42, "HSE06": 9.47}, {"member": "2 × (HCl taken up) on each face", "r²SCAN+rVV10": 8.64, "one-shot HSE06": 9.38, "HSE06": 9.41}, {"member": "1 × (NH3 taken up) on each face", "r²SCAN+rVV10": 5.83, "one-shot HSE06": 6.57, "HSE06": 6.56}, {"member": "2 × (NH3 taken up) on each face", "note": "The first empty level of the film lies so near the vacuum's that it may be a state of the vacuum.", "r²SCAN+rVV10": 4.49, "one-shot HSE06": 5.23, "HSE06": 5.14}, {"member": "1 × (O replaced by 2 F) on each face", "r²SCAN+rVV10": 8.96, "one-shot HSE06": 9.69, "HSE06": 9.77}, {"member": "2 × (O replaced by 2 F) on each face", "note": "It lies on another cut of the crystal than the one that breaks the fewest bonds, on which it ended higher or left its phase. Like films may lie on either cut, and a difference between them can be mainly due to that. The bare film that its change counts from lies on another cut of the crystal, so that change includes rearranging the film from one cut to the other.", "r²SCAN+rVV10": 7.96, "one-shot HSE06": 8.7, "HSE06": 8.71}, {"member": "1 × (O replaced by NH) on each face", "r²SCAN+rVV10": 6.34, "one-shot HSE06": 7.07, "HSE06": 7.02}, {"member": "2 × (O replaced by NH) on each face", "r²SCAN+rVV10": 6.16, "one-shot HSE06": 6.89, "HSE06": 6.82}, {"member": "1 × (3 O replaced by 2 N) on each face", "r²SCAN+rVV10": 5.92, "one-shot HSE06": 6.66, "HSE06": 6.51}, {"member": "1 × (O added as a peroxide) on each face", "r²SCAN+rVV10": 7.88, "one-shot HSE06": 8.62, "HSE06": 8.64}, {"member": "2 × (O added as a peroxide) on each face", "r²SCAN+rVV10": 9.12, "one-shot HSE06": 9.86, "HSE06": 10.01}], "agreement": {"margin": 0.05, "all methods": {"on_each_member's_sign": {"agree": 16, "disagree": 0}, "on_each_pair's_order": {"agree": 118, "disagree": 0, "too_close_to_tell": 2}}, "one-shot HSE06 against r²SCAN+rVV10": {"on_each_member's_sign": {"agree": 16, "disagree": 0}, "on_each_pair's_order": {"agree": 119, "disagree": 0, "too_close_to_tell": 1}, "mean_difference": 0.736, "mean_absolute_difference_as_percent_of_the_mean_size": 10.2, "mean_absolute_difference_in_changes_between_members_as_percent_of_their_mean_size": 0.3}, "HSE06 against r²SCAN+rVV10": {"on_each_member's_sign": {"agree": 16, "disagree": 0}, "on_each_pair's_order": {"agree": 118, "disagree": 0, "too_close_to_tell": 2}, "mean_difference": 0.736, "mean_absolute_difference_as_percent_of_the_mean_size": 10.2, "mean_absolute_difference_in_changes_between_members_as_percent_of_their_mean_size": 5.0}}}, {"quantity": "the mean surface stress, in N/m", "methods_and_checks": [{"for": ["bare"], "about": "Single points, in VASP unless another code is named, on r²SCAN+rVV10 structures that the learned potential PET-MAD searched, at 0 K with static nuclei. One-shot HSE06 is HSE06's energy and levels on r²SCAN+rVV10's orbitals, without self-consistency. It hasn't been checked against measurements. A search with twice the effort, from another seed, found a lower form, by over 0.02 J/m², in 0 of 40 bare films that keep their phase. The largest gain was 0.00 J/m², or 0% of their mean surface energy. The records give the forms so found, but a film with no such start may have missed as much."}, {"for": ["1 × (H2O taken up) on each face", "2 × (H2O taken up) on each face", "3 × (H2O taken up) on each face", "4 × (H2O taken up) on each face", "1 × (HF taken up) on each face", "2 × (HF taken up) on each face", "1 × (HCl taken up) on each face", "2 × (HCl taken up) on each face", "1 × (NH3 taken up) on each face", "2 × (NH3 taken up) on each face", "1 × (O replaced by 2 F) on each face", "2 × (O replaced by 2 F) on each face", "1 × (O replaced by NH) on each face", "2 × (O replaced by NH) on each face", "1 × (3 O replaced by 2 N) on each face", "1 × (O added as a peroxide) on each face", "2 × (O added as a peroxide) on each face"], "about": "Single points, in VASP unless another code is named, on r²SCAN+rVV10 structures that the learned potential PET-MAD searched, at 0 K with static nuclei. One-shot HSE06 is HSE06's energy and levels on r²SCAN+rVV10's orbitals, without self-consistency. It hasn't been checked against measurements. A search with twice the effort, from another seed, found a lower form, by over 0.02 J/m², in 3 of 34 films with an ending or moved ions that keep their phase. The largest gain was 0.09 J/m², or 8% of their mean surface energy. The records give the forms so found, but a film with no such start may have missed as much."}], "members": [{"member": "bare", "r²SCAN+rVV10": 0.04}, {"member": "1 × (H2O taken up) on each face", "r²SCAN+rVV10": 0.47}, {"member": "2 × (H2O taken up) on each face", "note": "It lies on another cut of the crystal than the one that breaks the fewest bonds, on which it ended higher or left its phase. Like films may lie on either cut, and a difference between them can be mainly due to that. The bare film that its change counts from lies on another cut of the crystal, so that change includes rearranging the film from one cut to the other.", "r²SCAN+rVV10": -1.52}, {"member": "3 × (H2O taken up) on each face", "note": "It lies on another cut of the crystal than the one that breaks the fewest bonds, on which it ended higher or left its phase. Like films may lie on either cut, and a difference between them can be mainly due to that. The bare film that its change counts from lies on another cut of the crystal, so that change includes rearranging the film from one cut to the other. Some of its molecules are on no cation, and its levels depend on how those are turned, so they aren't compared.", "r²SCAN+rVV10": -1.0}, {"member": "4 × (H2O taken up) on each face", "note": "It lies on another cut of the crystal than the one that breaks the fewest bonds, on which it ended higher or left its phase. Like films may lie on either cut, and a difference between them can be mainly due to that. The bare film that its change counts from lies on another cut of the crystal, so that change includes rearranging the film from one cut to the other. Some of its molecules are on no cation, and its levels depend on how those are turned, so they aren't compared.", "r²SCAN+rVV10": -1.01}, {"member": "1 × (HF taken up) on each face", "r²SCAN+rVV10": 0.18}, {"member": "2 × (HF taken up) on each face", "note": "It lies on another cut of the crystal than the one that breaks the fewest bonds, on which it ended higher or left its phase. Like films may lie on either cut, and a difference between them can be mainly due to that. The bare film that its change counts from lies on another cut of the crystal, so that change includes rearranging the film from one cut to the other.", "r²SCAN+rVV10": 0.0}, {"member": "1 × (HCl taken up) on each face", "r²SCAN+rVV10": -0.57}, {"member": "2 × (HCl taken up) on each face", "r²SCAN+rVV10": -0.86}, {"member": "1 × (NH3 taken up) on each face", "r²SCAN+rVV10": -0.27}, {"member": "2 × (NH3 taken up) on each face", "note": "The first empty level of the film lies so near the vacuum's that it may be a state of the vacuum.", "r²SCAN+rVV10": -0.01}, {"member": "1 × (O replaced by 2 F) on each face", "r²SCAN+rVV10": 0.6}, {"member": "2 × (O replaced by 2 F) on each face", "note": "It lies on another cut of the crystal than the one that breaks the fewest bonds, on which it ended higher or left its phase. Like films may lie on either cut, and a difference between them can be mainly due to that. The bare film that its change counts from lies on another cut of the crystal, so that change includes rearranging the film from one cut to the other.", "r²SCAN+rVV10": 0.73}, {"member": "1 × (O replaced by NH) on each face", "r²SCAN+rVV10": -1.31}, {"member": "2 × (O replaced by NH) on each face", "r²SCAN+rVV10": -1.1}, {"member": "1 × (3 O replaced by 2 N) on each face", "r²SCAN+rVV10": -2.91}, {"member": "1 × (O added as a peroxide) on each face", "r²SCAN+rVV10": -0.27}, {"member": "2 × (O added as a peroxide) on each face", "r²SCAN+rVV10": 0.9}]}, {"quantity": "the mean surface energy of its two faces, against free H2O at 0 K, in J/m²", "methods_and_checks": ["Single points, in VASP unless another code is named, on r²SCAN+rVV10 structures that the learned potential PET-MAD searched, at 0 K with static nuclei. One-shot HSE06 is HSE06's energy and levels on r²SCAN+rVV10's orbitals, without self-consistency. r²SCAN+rVV10's adsorption energies of water, with no vibrations, against 10 heats measured on oxides' powders: 39% off on average (our mark is 25%), and 10 are too large in size; the changes between them are 59% off (mark 50%), and 26 of 33 go the right way. This missed our marks. r²SCAN+rVV10's adsorption energies of water and ammonia, with no vibrations, against 6 from thermal desorption off single faces of TiO2 and MgO: 24% off on average (our mark is 25%), and 5 are too large in size; the changes between them are 40% off (mark 50%), and 6 of 6 go the right way. This met our marks. r²SCAN+rVV10's surface energies with water, against 7 measured on powders: 62% off on average (our mark is 25%), and 0 are too large in size; the changes between them are 92% off (mark 50%), and 13 of 17 go the right way. This missed our marks. A search with twice the effort, from another seed, found a lower form, by over 0.02 J/m², in 3 of 34 films with an ending or moved ions that keep their phase. The largest gain was 0.09 J/m², or 8% of their mean surface energy. The records give the forms so found, but a film with no such start may have missed as much."], "members": [{"member": "1 × (H2O taken up) on each face", "r²SCAN+rVV10": 0.866, "r²SCAN": 0.725, "PBEsol": 0.637, "LDA": 0.634, "one-shot HSE06": 0.704, "HSE06": 0.701}, {"member": "2 × (H2O taken up) on each face", "note": "It lies on another cut of the crystal than the one that breaks the fewest bonds, on which it ended higher or left its phase. Like films may lie on either cut, and a difference between them can be mainly due to that. The bare film that its change counts from lies on another cut of the crystal, so that change includes rearranging the film from one cut to the other.", "r²SCAN+rVV10": -0.133, "r²SCAN": -0.174, "PBEsol": -0.154, "LDA": -0.448, "one-shot HSE06": -0.065, "HSE06": -0.069}, {"member": "3 × (H2O taken up) on each face", "note": "It lies on another cut of the crystal than the one that breaks the fewest bonds, on which it ended higher or left its phase. Like films may lie on either cut, and a difference between them can be mainly due to that. The bare film that its change counts from lies on another cut of the crystal, so that change includes rearranging the film from one cut to the other. Some of its molecules are on no cation, and its levels depend on how those are turned, so they aren't compared.", "r²SCAN+rVV10": -0.503, "r²SCAN": -0.486, "PBEsol": -0.508, "LDA": -0.953, "one-shot HSE06": -0.311, "HSE06": -0.32}, {"member": "4 × (H2O taken up) on each face", "note": "It lies on another cut of the crystal than the one that breaks the fewest bonds, on which it ended higher or left its phase. Like films may lie on either cut, and a difference between them can be mainly due to that. The bare film that its change counts from lies on another cut of the crystal, so that change includes rearranging the film from one cut to the other. Some of its molecules are on no cation, and its levels depend on how those are turned, so they aren't compared.", "r²SCAN+rVV10": -1.03, "r²SCAN": -0.941, "PBEsol": -1.019, "LDA": -1.674, "one-shot HSE06": -0.681, "HSE06": -0.694}], "agreement": {"margin": 0.02, "all methods": {"on_each_member's_sign": {"agree": 4, "disagree": 0}, "on_each_pair's_order": {"agree": 6, "disagree": 0}}, "r²SCAN against r²SCAN+rVV10": {"on_each_member's_sign": {"agree": 4, "disagree": 0}, "on_each_pair's_order": {"agree": 6, "disagree": 0}, "mean_difference": -0.019, "mean_absolute_difference_as_percent_of_the_mean_size": 11.4, "mean_absolute_difference_in_changes_between_members_as_percent_of_their_mean_size": 12.3}, "PBEsol against r²SCAN+rVV10": {"on_each_member's_sign": {"agree": 4, "disagree": 0}, "on_each_pair's_order": {"agree": 6, "disagree": 0}, "mean_difference": -0.061, "mean_absolute_difference_as_percent_of_the_mean_size": 10.5, "mean_absolute_difference_in_changes_between_members_as_percent_of_their_mean_size": 12.1}, "LDA against r²SCAN+rVV10": {"on_each_member's_sign": {"agree": 4, "disagree": 0}, "on_each_pair's_order": {"agree": 6, "disagree": 0}, "mean_difference": -0.41, "mean_absolute_difference_as_percent_of_the_mean_size": 64.8, "mean_absolute_difference_in_changes_between_members_as_percent_of_their_mean_size": 22.6}, "one-shot HSE06 against r²SCAN+rVV10": {"on_each_member's_sign": {"agree": 4, "disagree": 0}, "on_each_pair's_order": {"agree": 6, "disagree": 0}, "mean_difference": 0.112, "mean_absolute_difference_as_percent_of_the_mean_size": 30.5, "mean_absolute_difference_in_changes_between_members_as_percent_of_their_mean_size": 27.4}, "HSE06 against r²SCAN+rVV10": {"on_each_member's_sign": {"agree": 4, "disagree": 0}, "on_each_pair's_order": {"agree": 6, "disagree": 0}, "mean_difference": 0.105, "mean_absolute_difference_as_percent_of_the_mean_size": 29.5, "mean_absolute_difference_in_changes_between_members_as_percent_of_their_mean_size": 26.8}}}, {"quantity": "the film's energy over the compound's usual crystal, against free H2O at 0 K, in meV per cation", "methods_and_checks": ["Single points, in VASP unless another code is named, on r²SCAN+rVV10 structures that the learned potential PET-MAD searched, at 0 K with static nuclei. One-shot HSE06 is HSE06's energy and levels on r²SCAN+rVV10's orbitals, without self-consistency. r²SCAN+rVV10's adsorption energies of water, with no vibrations, against 10 heats measured on oxides' powders: 39% off on average (our mark is 25%), and 10 are too large in size; the changes between them are 59% off (mark 50%), and 26 of 33 go the right way. This missed our marks. r²SCAN+rVV10's adsorption energies of water and ammonia, with no vibrations, against 6 from thermal desorption off single faces of TiO2 and MgO: 24% off on average (our mark is 25%), and 5 are too large in size; the changes between them are 40% off (mark 50%), and 6 of 6 go the right way. This met our marks. r²SCAN+rVV10's surface energies with water, against 7 measured on powders: 62% off on average (our mark is 25%), and 0 are too large in size; the changes between them are 92% off (mark 50%), and 13 of 17 go the right way. This missed our marks. A search with twice the effort, from another seed, found a lower form, by over 0.02 J/m², in 3 of 34 films with an ending or moved ions that keep their phase. The largest gain was 0.09 J/m², or 8% of their mean surface energy. The records give the forms so found, but a film with no such start may have missed as much."], "members": [{"member": "1 × (H2O taken up) on each face", "r²SCAN+rVV10": 249.3, "r²SCAN": 208.8, "PBEsol": 183.4, "LDA": 182.7, "one-shot HSE06": 202.9, "HSE06": 201.9}, {"member": "2 × (H2O taken up) on each face", "note": "It lies on another cut of the crystal than the one that breaks the fewest bonds, on which it ended higher or left its phase. Like films may lie on either cut, and a difference between them can be mainly due to that. The bare film that its change counts from lies on another cut of the crystal, so that change includes rearranging the film from one cut to the other.", "r²SCAN+rVV10": -38.4, "r²SCAN": -50.2, "PBEsol": -44.4, "LDA": -129.1, "one-shot HSE06": -18.6, "HSE06": -19.8}, {"member": "3 × (H2O taken up) on each face", "note": "It lies on another cut of the crystal than the one that breaks the fewest bonds, on which it ended higher or left its phase. Like films may lie on either cut, and a difference between them can be mainly due to that. The bare film that its change counts from lies on another cut of the crystal, so that change includes rearranging the film from one cut to the other. Some of its molecules are on no cation, and its levels depend on how those are turned, so they aren't compared.", "r²SCAN+rVV10": -145.0, "r²SCAN": -140.1, "PBEsol": -146.5, "LDA": -274.6, "one-shot HSE06": -89.7, "HSE06": -92.1}, {"member": "4 × (H2O taken up) on each face", "note": "It lies on another cut of the crystal than the one that breaks the fewest bonds, on which it ended higher or left its phase. Like films may lie on either cut, and a difference between them can be mainly due to that. The bare film that its change counts from lies on another cut of the crystal, so that change includes rearranging the film from one cut to the other. Some of its molecules are on no cation, and its levels depend on how those are turned, so they aren't compared.", "r²SCAN+rVV10": -296.6, "r²SCAN": -271.1, "PBEsol": -293.7, "LDA": -482.3, "one-shot HSE06": -196.1, "HSE06": -200.0}], "agreement": {"margin": 3.0, "all methods": {"on_each_member's_sign": {"agree": 4, "disagree": 0}, "on_each_pair's_order": {"agree": 6, "disagree": 0}}, "r²SCAN against r²SCAN+rVV10": {"on_each_member's_sign": {"agree": 4, "disagree": 0}, "on_each_pair's_order": {"agree": 6, "disagree": 0}, "mean_difference": -5.47, "mean_absolute_difference_as_percent_of_the_mean_size": 11.3, "mean_absolute_difference_in_changes_between_members_as_percent_of_their_mean_size": 12.3}, "PBEsol against r²SCAN+rVV10": {"on_each_member's_sign": {"agree": 4, "disagree": 0}, "on_each_pair's_order": {"agree": 6, "disagree": 0}, "mean_difference": -17.6, "mean_absolute_difference_as_percent_of_the_mean_size": 10.5, "mean_absolute_difference_in_changes_between_members_as_percent_of_their_mean_size": 12.1}, "LDA against r²SCAN+rVV10": {"on_each_member's_sign": {"agree": 4, "disagree": 0}, "on_each_pair's_order": {"agree": 6, "disagree": 0}, "mean_difference": -118.0, "mean_absolute_difference_as_percent_of_the_mean_size": 64.8, "mean_absolute_difference_in_changes_between_members_as_percent_of_their_mean_size": 22.7}, "one-shot HSE06 against r²SCAN+rVV10": {"on_each_member's_sign": {"agree": 4, "disagree": 0}, "on_each_pair's_order": {"agree": 6, "disagree": 0}, "mean_difference": 32.3, "mean_absolute_difference_as_percent_of_the_mean_size": 30.4, "mean_absolute_difference_in_changes_between_members_as_percent_of_their_mean_size": 27.3}, "HSE06 against r²SCAN+rVV10": {"on_each_member's_sign": {"agree": 4, "disagree": 0}, "on_each_pair's_order": {"agree": 6, "disagree": 0}, "mean_difference": 30.2, "mean_absolute_difference_as_percent_of_the_mean_size": 29.5, "mean_absolute_difference_in_changes_between_members_as_percent_of_their_mean_size": 26.7}}}, {"quantity": "the energy of the change from the bare film, against free H2O at 0 K, in eV for each (H2O taken up)", "methods_and_checks": ["Single points, in VASP unless another code is named, on r²SCAN+rVV10 structures that the learned potential PET-MAD searched, at 0 K with static nuclei. One-shot HSE06 is HSE06's energy and levels on r²SCAN+rVV10's orbitals, without self-consistency. r²SCAN+rVV10's adsorption energies of water, with no vibrations, against 10 heats measured on oxides' powders: 39% off on average (our mark is 25%), and 10 are too large in size; the changes between them are 59% off (mark 50%), and 26 of 33 go the right way. This missed our marks. r²SCAN+rVV10's adsorption energies of water and ammonia, with no vibrations, against 6 from thermal desorption off single faces of TiO2 and MgO: 24% off on average (our mark is 25%), and 5 are too large in size; the changes between them are 40% off (mark 50%), and 6 of 6 go the right way. This met our marks. r²SCAN+rVV10's surface energies with water, against 7 measured on powders: 62% off on average (our mark is 25%), and 0 are too large in size; the changes between them are 92% off (mark 50%), and 13 of 17 go the right way. This missed our marks. A search with twice the effort, from another seed, found a lower form, by over 0.02 J/m², in 3 of 34 films with an ending or moved ions that keep their phase. The largest gain was 0.09 J/m², or 8% of their mean surface energy. The records give the forms so found, but a film with no such start may have missed as much."], "members": [{"member": "1 × (H2O taken up) on each face", "r²SCAN+rVV10": -1.876, "r²SCAN": -1.739, "PBEsol": -1.66, "LDA": -2.046, "one-shot HSE06": -1.594, "HSE06": -1.597}, {"member": "2 × (H2O taken up) on each face", "note": "It lies on another cut of the crystal than the one that breaks the fewest bonds, on which it ended higher or left its phase. Like films may lie on either cut, and a difference between them can be mainly due to that. The bare film that its change counts from lies on another cut of the crystal, so that change includes rearranging the film from one cut to the other.", "r²SCAN+rVV10": -1.801, "r²SCAN": -1.647, "PBEsol": -1.513, "LDA": -1.959, "one-shot HSE06": -1.461, "HSE06": -1.463}, {"member": "3 × (H2O taken up) on each face", "note": "It lies on another cut of the crystal than the one that breaks the fewest bonds, on which it ended higher or left its phase. Like films may lie on either cut, and a difference between them can be mainly due to that. The bare film that its change counts from lies on another cut of the crystal, so that change includes rearranging the film from one cut to the other. Some of its molecules are on no cation, and its levels depend on how those are turned, so they aren't compared.", "r²SCAN+rVV10": -1.414, "r²SCAN": -1.277, "PBEsol": -1.213, "LDA": -1.597, "one-shot HSE06": -1.116, "HSE06": -1.12}, {"member": "4 × (H2O taken up) on each face", "note": "It lies on another cut of the crystal than the one that breaks the fewest bonds, on which it ended higher or left its phase. Like films may lie on either cut, and a difference between them can be mainly due to that. The bare film that its change counts from lies on another cut of the crystal, so that change includes rearranging the film from one cut to the other. Some of its molecules are on no cation, and its levels depend on how those are turned, so they aren't compared.", "r²SCAN+rVV10": -1.288, "r²SCAN": -1.155, "PBEsol": -1.131, "LDA": -1.509, "one-shot HSE06": -0.997, "HSE06": -1.002}], "agreement": {"margin": 0.03, "all methods": {"on_each_member's_sign": {"agree": 4, "disagree": 0}, "on_each_pair's_order": {"agree": 6, "disagree": 0}}, "r²SCAN against r²SCAN+rVV10": {"on_each_member's_sign": {"agree": 4, "disagree": 0}, "on_each_pair's_order": {"agree": 6, "disagree": 0}, "mean_difference": 0.14, "mean_absolute_difference_as_percent_of_the_mean_size": 8.8, "mean_absolute_difference_in_changes_between_members_as_percent_of_their_mean_size": 2.9}, "PBEsol against r²SCAN+rVV10": {"on_each_member's_sign": {"agree": 4, "disagree": 0}, "on_each_pair's_order": {"agree": 6, "disagree": 0}, "mean_difference": 0.215, "mean_absolute_difference_as_percent_of_the_mean_size": 13.5, "mean_absolute_difference_in_changes_between_members_as_percent_of_their_mean_size": 19.0}, "LDA against r²SCAN+rVV10": {"on_each_member's_sign": {"agree": 4, "disagree": 0}, "on_each_pair's_order": {"agree": 6, "disagree": 0}, "mean_difference": -0.183, "mean_absolute_difference_as_percent_of_the_mean_size": 11.5, "mean_absolute_difference_in_changes_between_members_as_percent_of_their_mean_size": 9.4}, "one-shot HSE06 against r²SCAN+rVV10": {"on_each_member's_sign": {"agree": 4, "disagree": 0}, "on_each_pair's_order": {"agree": 6, "disagree": 0}, "mean_difference": 0.303, "mean_absolute_difference_as_percent_of_the_mean_size": 19.0, "mean_absolute_difference_in_changes_between_members_as_percent_of_their_mean_size": 8.4}, "HSE06 against r²SCAN+rVV10": {"on_each_member's_sign": {"agree": 4, "disagree": 0}, "on_each_pair's_order": {"agree": 6, "disagree": 0}, "mean_difference": 0.299, "mean_absolute_difference_as_percent_of_the_mean_size": 18.8, "mean_absolute_difference_in_changes_between_members_as_percent_of_their_mean_size": 8.6}}}, {"quantity": "the mean surface energy of its two faces, against free HF at 0 K, in J/m²", "methods_and_checks": ["Single points, in VASP unless another code is named, on r²SCAN+rVV10 structures that the learned potential PET-MAD searched, at 0 K with static nuclei. One-shot HSE06 is HSE06's energy and levels on r²SCAN+rVV10's orbitals, without self-consistency. It hasn't been checked against measurements. A search with twice the effort, from another seed, found a lower form, by over 0.02 J/m², in 3 of 34 films with an ending or moved ions that keep their phase. The largest gain was 0.09 J/m², or 8% of their mean surface energy. The records give the forms so found, but a film with no such start may have missed as much."], "members": [{"member": "1 × (HF taken up) on each face", "r²SCAN+rVV10": 0.587, "r²SCAN": 0.427, "PBEsol": 0.39, "LDA": 0.418, "one-shot HSE06": 0.408, "HSE06": 0.404}, {"member": "2 × (HF taken up) on each face", "note": "It lies on another cut of the crystal than the one that breaks the fewest bonds, on which it ended higher or left its phase. Like films may lie on either cut, and a difference between them can be mainly due to that. The bare film that its change counts from lies on another cut of the crystal, so that change includes rearranging the film from one cut to the other.", "r²SCAN+rVV10": -0.936, "r²SCAN": -1.031, "PBEsol": -0.875, "LDA": -1.079, "one-shot HSE06": -0.926, "HSE06": -0.931}], "agreement": {"margin": 0.02, "all methods": {"on_each_member's_sign": {"agree": 2, "disagree": 0}, "on_each_pair's_order": {"agree": 1, "disagree": 0}}, "r²SCAN against r²SCAN+rVV10": {"on_each_member's_sign": {"agree": 2, "disagree": 0}, "on_each_pair's_order": {"agree": 1, "disagree": 0}, "mean_difference": -0.127, "mean_absolute_difference_as_percent_of_the_mean_size": 16.7, "mean_absolute_difference_in_changes_between_members_as_percent_of_their_mean_size": 4.3}, "PBEsol against r²SCAN+rVV10": {"on_each_member's_sign": {"agree": 2, "disagree": 0}, "on_each_pair's_order": {"agree": 1, "disagree": 0}, "mean_difference": -0.068, "mean_absolute_difference_as_percent_of_the_mean_size": 16.9, "mean_absolute_difference_in_changes_between_members_as_percent_of_their_mean_size": 16.9}, "LDA against r²SCAN+rVV10": {"on_each_member's_sign": {"agree": 2, "disagree": 0}, "on_each_pair's_order": {"agree": 1, "disagree": 0}, "mean_difference": -0.156, "mean_absolute_difference_as_percent_of_the_mean_size": 20.5, "mean_absolute_difference_in_changes_between_members_as_percent_of_their_mean_size": 1.7}, "one-shot HSE06 against r²SCAN+rVV10": {"on_each_member's_sign": {"agree": 2, "disagree": 0}, "on_each_pair's_order": {"agree": 1, "disagree": 0}, "mean_difference": -0.0845, "mean_absolute_difference_as_percent_of_the_mean_size": 12.4, "mean_absolute_difference_in_changes_between_members_as_percent_of_their_mean_size": 12.4}, "HSE06 against r²SCAN+rVV10": {"on_each_member's_sign": {"agree": 2, "disagree": 0}, "on_each_pair's_order": {"agree": 1, "disagree": 0}, "mean_difference": -0.089, "mean_absolute_difference_as_percent_of_the_mean_size": 12.3, "mean_absolute_difference_in_changes_between_members_as_percent_of_their_mean_size": 12.3}}}, {"quantity": "the film's energy over the compound's usual crystal, against free HF at 0 K, in meV per cation", "methods_and_checks": ["Single points, in VASP unless another code is named, on r²SCAN+rVV10 structures that the learned potential PET-MAD searched, at 0 K with static nuclei. One-shot HSE06 is HSE06's energy and levels on r²SCAN+rVV10's orbitals, without self-consistency. It hasn't been checked against measurements. A search with twice the effort, from another seed, found a lower form, by over 0.02 J/m², in 3 of 34 films with an ending or moved ions that keep their phase. The largest gain was 0.09 J/m², or 8% of their mean surface energy. The records give the forms so found, but a film with no such start may have missed as much."], "members": [{"member": "1 × (HF taken up) on each face", "r²SCAN+rVV10": 169.2, "r²SCAN": 123.0, "PBEsol": 112.4, "LDA": 120.4, "one-shot HSE06": 117.5, "HSE06": 116.2}, {"member": "2 × (HF taken up) on each face", "note": "It lies on another cut of the crystal than the one that breaks the fewest bonds, on which it ended higher or left its phase. Like films may lie on either cut, and a difference between them can be mainly due to that. The bare film that its change counts from lies on another cut of the crystal, so that change includes rearranging the film from one cut to the other.", "r²SCAN+rVV10": -269.7, "r²SCAN": -297.1, "PBEsol": -252.1, "LDA": -310.8, "one-shot HSE06": -266.9, "HSE06": -268.1}], "agreement": {"margin": 3.0, "all methods": {"on_each_member's_sign": {"agree": 2, "disagree": 0}, "on_each_pair's_order": {"agree": 1, "disagree": 0}}, "r²SCAN against r²SCAN+rVV10": {"on_each_member's_sign": {"agree": 2, "disagree": 0}, "on_each_pair's_order": {"agree": 1, "disagree": 0}, "mean_difference": -36.8, "mean_absolute_difference_as_percent_of_the_mean_size": 16.8, "mean_absolute_difference_in_changes_between_members_as_percent_of_their_mean_size": 4.3}, "PBEsol against r²SCAN+rVV10": {"on_each_member's_sign": {"agree": 2, "disagree": 0}, "on_each_pair's_order": {"agree": 1, "disagree": 0}, "mean_difference": -19.6, "mean_absolute_difference_as_percent_of_the_mean_size": 17.0, "mean_absolute_difference_in_changes_between_members_as_percent_of_their_mean_size": 17.0}, "LDA against r²SCAN+rVV10": {"on_each_member's_sign": {"agree": 2, "disagree": 0}, "on_each_pair's_order": {"agree": 1, "disagree": 0}, "mean_difference": -45.0, "mean_absolute_difference_as_percent_of_the_mean_size": 20.5, "mean_absolute_difference_in_changes_between_members_as_percent_of_their_mean_size": 1.8}, "one-shot HSE06 against r²SCAN+rVV10": {"on_each_member's_sign": {"agree": 2, "disagree": 0}, "on_each_pair's_order": {"agree": 1, "disagree": 0}, "mean_difference": -24.4, "mean_absolute_difference_as_percent_of_the_mean_size": 12.4, "mean_absolute_difference_in_changes_between_members_as_percent_of_their_mean_size": 12.4}, "HSE06 against r²SCAN+rVV10": {"on_each_member's_sign": {"agree": 2, "disagree": 0}, "on_each_pair's_order": {"agree": 1, "disagree": 0}, "mean_difference": -25.7, "mean_absolute_difference_as_percent_of_the_mean_size": 12.4, "mean_absolute_difference_in_changes_between_members_as_percent_of_their_mean_size": 12.4}}}, {"quantity": "the energy of the change from the bare film, against free HF at 0 K, in eV for each (HF taken up)", "methods_and_checks": ["Single points, in VASP unless another code is named, on r²SCAN+rVV10 structures that the learned potential PET-MAD searched, at 0 K with static nuclei. One-shot HSE06 is HSE06's energy and levels on r²SCAN+rVV10's orbitals, without self-consistency. It hasn't been checked against measurements. A search with twice the effort, from another seed, found a lower form, by over 0.02 J/m², in 3 of 34 films with an ending or moved ions that keep their phase. The largest gain was 0.09 J/m², or 8% of their mean surface energy. The records give the forms so found, but a film with no such start may have missed as much."], "members": [{"member": "1 × (HF taken up) on each face", "r²SCAN+rVV10": -2.357, "r²SCAN": -2.254, "PBEsol": -2.086, "LDA": -2.42, "one-shot HSE06": -2.106, "HSE06": -2.11}, {"member": "2 × (HF taken up) on each face", "note": "It lies on another cut of the crystal than the one that breaks the fewest bonds, on which it ended higher or left its phase. Like films may lie on either cut, and a difference between them can be mainly due to that. The bare film that its change counts from lies on another cut of the crystal, so that change includes rearranging the film from one cut to the other.", "r²SCAN+rVV10": -2.495, "r²SCAN": -2.387, "PBEsol": -2.136, "LDA": -2.504, "one-shot HSE06": -2.206, "HSE06": -2.208}], "agreement": {"margin": 0.03, "all methods": {"on_each_member's_sign": {"agree": 2, "disagree": 0}, "on_each_pair's_order": {"agree": 1, "disagree": 0}}, "r²SCAN against r²SCAN+rVV10": {"on_each_member's_sign": {"agree": 2, "disagree": 0}, "on_each_pair's_order": {"agree": 1, "disagree": 0}, "mean_difference": 0.106, "mean_absolute_difference_as_percent_of_the_mean_size": 4.3, "mean_absolute_difference_in_changes_between_members_as_percent_of_their_mean_size": 3.6}, "PBEsol against r²SCAN+rVV10": {"on_each_member's_sign": {"agree": 2, "disagree": 0}, "on_each_pair's_order": {"agree": 1, "disagree": 0}, "mean_difference": 0.315, "mean_absolute_difference_as_percent_of_the_mean_size": 13.0, "mean_absolute_difference_in_changes_between_members_as_percent_of_their_mean_size": 63.8}, "LDA against r²SCAN+rVV10": {"on_each_member's_sign": {"agree": 2, "disagree": 0}, "on_each_pair's_order": {"agree": 1, "disagree": 0}, "mean_difference": -0.036, "mean_absolute_difference_as_percent_of_the_mean_size": 1.5, "mean_absolute_difference_in_changes_between_members_as_percent_of_their_mean_size": 39.1}, "one-shot HSE06 against r²SCAN+rVV10": {"on_each_member's_sign": {"agree": 2, "disagree": 0}, "on_each_pair's_order": {"agree": 1, "disagree": 0}, "mean_difference": 0.27, "mean_absolute_difference_as_percent_of_the_mean_size": 11.1, "mean_absolute_difference_in_changes_between_members_as_percent_of_their_mean_size": 27.5}, "HSE06 against r²SCAN+rVV10": {"on_each_member's_sign": {"agree": 2, "disagree": 0}, "on_each_pair's_order": {"agree": 1, "disagree": 0}, "mean_difference": 0.267, "mean_absolute_difference_as_percent_of_the_mean_size": 11.0, "mean_absolute_difference_in_changes_between_members_as_percent_of_their_mean_size": 29.0}}}, {"quantity": "the mean surface energy of its two faces, against free HCl at 0 K, in J/m²", "methods_and_checks": ["Single points, in VASP unless another code is named, on r²SCAN+rVV10 structures that the learned potential PET-MAD searched, at 0 K with static nuclei. One-shot HSE06 is HSE06's energy and levels on r²SCAN+rVV10's orbitals, without self-consistency. It hasn't been checked against measurements. A search with twice the effort, from another seed, found a lower form, by over 0.02 J/m², in 3 of 34 films with an ending or moved ions that keep their phase. The largest gain was 0.09 J/m², or 8% of their mean surface energy. The records give the forms so found, but a film with no such start may have missed as much."], "members": [{"member": "1 × (HCl taken up) on each face", "r²SCAN+rVV10": 0.752, "r²SCAN": 0.637, "PBEsol": 0.563, "LDA": 0.572, "one-shot HSE06": 0.602, "HSE06": 0.599}, {"member": "2 × (HCl taken up) on each face", "r²SCAN+rVV10": -0.238, "r²SCAN": -0.204, "PBEsol": -0.213, "LDA": -0.457, "one-shot HSE06": -0.105, "HSE06": -0.109}], "agreement": {"margin": 0.02, "all methods": {"on_each_member's_sign": {"agree": 2, "disagree": 0}, "on_each_pair's_order": {"agree": 1, "disagree": 0}}, "r²SCAN against r²SCAN+rVV10": {"on_each_member's_sign": {"agree": 2, "disagree": 0}, "on_each_pair's_order": {"agree": 1, "disagree": 0}, "mean_difference": -0.0405, "mean_absolute_difference_as_percent_of_the_mean_size": 15.1, "mean_absolute_difference_in_changes_between_members_as_percent_of_their_mean_size": 15.1}, "PBEsol against r²SCAN+rVV10": {"on_each_member's_sign": {"agree": 2, "disagree": 0}, "on_each_pair's_order": {"agree": 1, "disagree": 0}, "mean_difference": -0.082, "mean_absolute_difference_as_percent_of_the_mean_size": 21.6, "mean_absolute_difference_in_changes_between_members_as_percent_of_their_mean_size": 21.6}, "LDA against r²SCAN+rVV10": {"on_each_member's_sign": {"agree": 2, "disagree": 0}, "on_each_pair's_order": {"agree": 1, "disagree": 0}, "mean_difference": -0.2, "mean_absolute_difference_as_percent_of_the_mean_size": 40.3, "mean_absolute_difference_in_changes_between_members_as_percent_of_their_mean_size": 3.9}, "one-shot HSE06 against r²SCAN+rVV10": {"on_each_member's_sign": {"agree": 2, "disagree": 0}, "on_each_pair's_order": {"agree": 1, "disagree": 0}, "mean_difference": -0.0085, "mean_absolute_difference_as_percent_of_the_mean_size": 28.6, "mean_absolute_difference_in_changes_between_members_as_percent_of_their_mean_size": 28.6}, "HSE06 against r²SCAN+rVV10": {"on_each_member's_sign": {"agree": 2, "disagree": 0}, "on_each_pair's_order": {"agree": 1, "disagree": 0}, "mean_difference": -0.012, "mean_absolute_difference_as_percent_of_the_mean_size": 28.5, "mean_absolute_difference_in_changes_between_members_as_percent_of_their_mean_size": 28.5}}}, {"quantity": "the film's energy over the compound's usual crystal, against free HCl at 0 K, in meV per cation", "methods_and_checks": ["Single points, in VASP unless another code is named, on r²SCAN+rVV10 structures that the learned potential PET-MAD searched, at 0 K with static nuclei. One-shot HSE06 is HSE06's energy and levels on r²SCAN+rVV10's orbitals, without self-consistency. It hasn't been checked against measurements. A search with twice the effort, from another seed, found a lower form, by over 0.02 J/m², in 3 of 34 films with an ending or moved ions that keep their phase. The largest gain was 0.09 J/m², or 8% of their mean surface energy. The records give the forms so found, but a film with no such start may have missed as much."], "members": [{"member": "1 × (HCl taken up) on each face", "r²SCAN+rVV10": 216.7, "r²SCAN": 183.6, "PBEsol": 162.1, "LDA": 164.7, "one-shot HSE06": 173.4, "HSE06": 172.5}, {"member": "2 × (HCl taken up) on each face", "r²SCAN+rVV10": -68.4, "r²SCAN": -58.8, "PBEsol": -61.4, "LDA": -131.5, "one-shot HSE06": -30.3, "HSE06": -31.4}], "agreement": {"margin": 3.0, "all methods": {"on_each_member's_sign": {"agree": 2, "disagree": 0}, "on_each_pair's_order": {"agree": 1, "disagree": 0}}, "r²SCAN against r²SCAN+rVV10": {"on_each_member's_sign": {"agree": 2, "disagree": 0}, "on_each_pair's_order": {"agree": 1, "disagree": 0}, "mean_difference": -11.7, "mean_absolute_difference_as_percent_of_the_mean_size": 15.0, "mean_absolute_difference_in_changes_between_members_as_percent_of_their_mean_size": 15.0}, "PBEsol against r²SCAN+rVV10": {"on_each_member's_sign": {"agree": 2, "disagree": 0}, "on_each_pair's_order": {"agree": 1, "disagree": 0}, "mean_difference": -23.8, "mean_absolute_difference_as_percent_of_the_mean_size": 21.6, "mean_absolute_difference_in_changes_between_members_as_percent_of_their_mean_size": 21.6}, "LDA against r²SCAN+rVV10": {"on_each_member's_sign": {"agree": 2, "disagree": 0}, "on_each_pair's_order": {"agree": 1, "disagree": 0}, "mean_difference": -57.5, "mean_absolute_difference_as_percent_of_the_mean_size": 40.4, "mean_absolute_difference_in_changes_between_members_as_percent_of_their_mean_size": 3.9}, "one-shot HSE06 against r²SCAN+rVV10": {"on_each_member's_sign": {"agree": 2, "disagree": 0}, "on_each_pair's_order": {"agree": 1, "disagree": 0}, "mean_difference": -2.6, "mean_absolute_difference_as_percent_of_the_mean_size": 28.6, "mean_absolute_difference_in_changes_between_members_as_percent_of_their_mean_size": 28.6}, "HSE06 against r²SCAN+rVV10": {"on_each_member's_sign": {"agree": 2, "disagree": 0}, "on_each_pair's_order": {"agree": 1, "disagree": 0}, "mean_difference": -3.6, "mean_absolute_difference_as_percent_of_the_mean_size": 28.5, "mean_absolute_difference_in_changes_between_members_as_percent_of_their_mean_size": 28.5}}}, {"quantity": "the energy of the change from the bare film, against free HCl at 0 K, in eV for each (HCl taken up)", "methods_and_checks": ["Single points, in VASP unless another code is named, on r²SCAN+rVV10 structures that the learned potential PET-MAD searched, at 0 K with static nuclei. One-shot HSE06 is HSE06's energy and levels on r²SCAN+rVV10's orbitals, without self-consistency. It hasn't been checked against measurements. A search with twice the effort, from another seed, found a lower form, by over 0.02 J/m², in 3 of 34 films with an ending or moved ions that keep their phase. The largest gain was 0.09 J/m², or 8% of their mean surface energy. The records give the forms so found, but a film with no such start may have missed as much."], "members": [{"member": "1 × (HCl taken up) on each face", "r²SCAN+rVV10": -2.072, "r²SCAN": -1.891, "PBEsol": -1.788, "LDA": -2.154, "one-shot HSE06": -1.771, "HSE06": -1.773}, {"member": "2 × (HCl taken up) on each face", "r²SCAN+rVV10": -1.891, "r²SCAN": -1.672, "PBEsol": -1.564, "LDA": -1.966, "one-shot HSE06": -1.496, "HSE06": -1.498}], "agreement": {"margin": 0.03, "all methods": {"on_each_member's_sign": {"agree": 2, "disagree": 0}, "on_each_pair's_order": {"agree": 1, "disagree": 0}}, "r²SCAN against r²SCAN+rVV10": {"on_each_member's_sign": {"agree": 2, "disagree": 0}, "on_each_pair's_order": {"agree": 1, "disagree": 0}, "mean_difference": 0.2, "mean_absolute_difference_as_percent_of_the_mean_size": 10.1, "mean_absolute_difference_in_changes_between_members_as_percent_of_their_mean_size": 21.0}, "PBEsol against r²SCAN+rVV10": {"on_each_member's_sign": {"agree": 2, "disagree": 0}, "on_each_pair's_order": {"agree": 1, "disagree": 0}, "mean_difference": 0.305, "mean_absolute_difference_as_percent_of_the_mean_size": 15.4, "mean_absolute_difference_in_changes_between_members_as_percent_of_their_mean_size": 23.8}, "LDA against r²SCAN+rVV10": {"on_each_member's_sign": {"agree": 2, "disagree": 0}, "on_each_pair's_order": {"agree": 1, "disagree": 0}, "mean_difference": -0.0785, "mean_absolute_difference_as_percent_of_the_mean_size": 4.0, "mean_absolute_difference_in_changes_between_members_as_percent_of_their_mean_size": 3.9}, "one-shot HSE06 against r²SCAN+rVV10": {"on_each_member's_sign": {"agree": 2, "disagree": 0}, "on_each_pair's_order": {"agree": 1, "disagree": 0}, "mean_difference": 0.348, "mean_absolute_difference_as_percent_of_the_mean_size": 17.6, "mean_absolute_difference_in_changes_between_members_as_percent_of_their_mean_size": 51.9}, "HSE06 against r²SCAN+rVV10": {"on_each_member's_sign": {"agree": 2, "disagree": 0}, "on_each_pair's_order": {"agree": 1, "disagree": 0}, "mean_difference": 0.346, "mean_absolute_difference_as_percent_of_the_mean_size": 17.5, "mean_absolute_difference_in_changes_between_members_as_percent_of_their_mean_size": 51.9}}}, {"quantity": "the mean surface energy of its two faces, against free NH3 at 0 K, in J/m²", "methods_and_checks": ["Single points, in VASP unless another code is named, on r²SCAN+rVV10 structures that the learned potential PET-MAD searched, at 0 K with static nuclei. One-shot HSE06 is HSE06's energy and levels on r²SCAN+rVV10's orbitals, without self-consistency. r²SCAN+rVV10's adsorption energies of water, with no vibrations, against 10 heats measured on oxides' powders: 39% off on average (our mark is 25%), and 10 are too large in size; the changes between them are 59% off (mark 50%), and 26 of 33 go the right way. This missed our marks. r²SCAN+rVV10's adsorption energies of water and ammonia, with no vibrations, against 6 from thermal desorption off single faces of TiO2 and MgO: 24% off on average (our mark is 25%), and 5 are too large in size; the changes between them are 40% off (mark 50%), and 6 of 6 go the right way. This met our marks. r²SCAN+rVV10's surface energies with water, against 7 measured on powders: 62% off on average (our mark is 25%), and 0 are too large in size; the changes between them are 92% off (mark 50%), and 13 of 17 go the right way. This missed our marks. A search with twice the effort, from another seed, found a lower form, by over 0.02 J/m², in 3 of 34 films with an ending or moved ions that keep their phase. The largest gain was 0.09 J/m², or 8% of their mean surface energy. The records give the forms so found, but a film with no such start may have missed as much."], "members": [{"member": "1 × (NH3 taken up) on each face", "r²SCAN+rVV10": 1.019, "r²SCAN": 0.894, "PBEsol": 0.762, "LDA": 0.776, "one-shot HSE06": 0.866, "HSE06": 0.862}, {"member": "2 × (NH3 taken up) on each face", "note": "The first empty level of the film lies so near the vacuum's that it may be a state of the vacuum.", "r²SCAN+rVV10": 0.459, "r²SCAN": 0.46, "PBEsol": 0.33, "LDA": 0.074, "one-shot HSE06": 0.577, "HSE06": 0.571}], "agreement": {"margin": 0.02, "all methods": {"on_each_member's_sign": {"agree": 2, "disagree": 0}, "on_each_pair's_order": {"agree": 1, "disagree": 0}}, "r²SCAN against r²SCAN+rVV10": {"on_each_member's_sign": {"agree": 2, "disagree": 0}, "on_each_pair's_order": {"agree": 1, "disagree": 0}, "mean_difference": -0.062, "mean_absolute_difference_as_percent_of_the_mean_size": 8.5, "mean_absolute_difference_in_changes_between_members_as_percent_of_their_mean_size": 22.5}, "PBEsol against r²SCAN+rVV10": {"on_each_member's_sign": {"agree": 2, "disagree": 0}, "on_each_pair's_order": {"agree": 1, "disagree": 0}, "mean_difference": -0.193, "mean_absolute_difference_as_percent_of_the_mean_size": 26.1, "mean_absolute_difference_in_changes_between_members_as_percent_of_their_mean_size": 22.9}, "LDA against r²SCAN+rVV10": {"on_each_member's_sign": {"agree": 2, "disagree": 0}, "on_each_pair's_order": {"agree": 1, "disagree": 0}, "mean_difference": -0.314, "mean_absolute_difference_as_percent_of_the_mean_size": 42.5, "mean_absolute_difference_in_changes_between_members_as_percent_of_their_mean_size": 25.4}, "one-shot HSE06 against r²SCAN+rVV10": {"on_each_member's_sign": {"agree": 2, "disagree": 0}, "on_each_pair's_order": {"agree": 1, "disagree": 0}, "mean_difference": -0.0175, "mean_absolute_difference_as_percent_of_the_mean_size": 18.3, "mean_absolute_difference_in_changes_between_members_as_percent_of_their_mean_size": 48.4}, "HSE06 against r²SCAN+rVV10": {"on_each_member's_sign": {"agree": 2, "disagree": 0}, "on_each_pair's_order": {"agree": 1, "disagree": 0}, "mean_difference": -0.0225, "mean_absolute_difference_as_percent_of_the_mean_size": 18.2, "mean_absolute_difference_in_changes_between_members_as_percent_of_their_mean_size": 48.0}}}, {"quantity": "the film's energy over the compound's usual crystal, against free NH3 at 0 K, in meV per cation", "methods_and_checks": ["Single points, in VASP unless another code is named, on r²SCAN+rVV10 structures that the learned potential PET-MAD searched, at 0 K with static nuclei. One-shot HSE06 is HSE06's energy and levels on r²SCAN+rVV10's orbitals, without self-consistency. r²SCAN+rVV10's adsorption energies of water, with no vibrations, against 10 heats measured on oxides' powders: 39% off on average (our mark is 25%), and 10 are too large in size; the changes between them are 59% off (mark 50%), and 26 of 33 go the right way. This missed our marks. r²SCAN+rVV10's adsorption energies of water and ammonia, with no vibrations, against 6 from thermal desorption off single faces of TiO2 and MgO: 24% off on average (our mark is 25%), and 5 are too large in size; the changes between them are 40% off (mark 50%), and 6 of 6 go the right way. This met our marks. r²SCAN+rVV10's surface energies with water, against 7 measured on powders: 62% off on average (our mark is 25%), and 0 are too large in size; the changes between them are 92% off (mark 50%), and 13 of 17 go the right way. This missed our marks. A search with twice the effort, from another seed, found a lower form, by over 0.02 J/m², in 3 of 34 films with an ending or moved ions that keep their phase. The largest gain was 0.09 J/m², or 8% of their mean surface energy. The records give the forms so found, but a film with no such start may have missed as much."], "members": [{"member": "1 × (NH3 taken up) on each face", "r²SCAN+rVV10": 293.6, "r²SCAN": 257.6, "PBEsol": 219.5, "LDA": 223.5, "one-shot HSE06": 249.5, "HSE06": 248.3}, {"member": "2 × (NH3 taken up) on each face", "note": "The first empty level of the film lies so near the vacuum's that it may be a state of the vacuum.", "r²SCAN+rVV10": 132.4, "r²SCAN": 132.4, "PBEsol": 95.0, "LDA": 21.3, "one-shot HSE06": 166.3, "HSE06": 164.6}], "agreement": {"margin": 3.0, "all methods": {"on_each_member's_sign": {"agree": 2, "disagree": 0}, "on_each_pair's_order": {"agree": 1, "disagree": 0}}, "r²SCAN against r²SCAN+rVV10": {"on_each_member's_sign": {"agree": 2, "disagree": 0}, "on_each_pair's_order": {"agree": 1, "disagree": 0}, "mean_difference": -18.0, "mean_absolute_difference_as_percent_of_the_mean_size": 8.5, "mean_absolute_difference_in_changes_between_members_as_percent_of_their_mean_size": 22.3}, "PBEsol against r²SCAN+rVV10": {"on_each_member's_sign": {"agree": 2, "disagree": 0}, "on_each_pair's_order": {"agree": 1, "disagree": 0}, "mean_difference": -55.8, "mean_absolute_difference_as_percent_of_the_mean_size": 26.2, "mean_absolute_difference_in_changes_between_members_as_percent_of_their_mean_size": 22.8}, "LDA against r²SCAN+rVV10": {"on_each_member's_sign": {"agree": 2, "disagree": 0}, "on_each_pair's_order": {"agree": 1, "disagree": 0}, "mean_difference": -90.6, "mean_absolute_difference_as_percent_of_the_mean_size": 42.5, "mean_absolute_difference_in_changes_between_members_as_percent_of_their_mean_size": 25.4}, "one-shot HSE06 against r²SCAN+rVV10": {"on_each_member's_sign": {"agree": 2, "disagree": 0}, "on_each_pair's_order": {"agree": 1, "disagree": 0}, "mean_difference": -5.1, "mean_absolute_difference_as_percent_of_the_mean_size": 18.3, "mean_absolute_difference_in_changes_between_members_as_percent_of_their_mean_size": 48.4}, "HSE06 against r²SCAN+rVV10": {"on_each_member's_sign": {"agree": 2, "disagree": 0}, "on_each_pair's_order": {"agree": 1, "disagree": 0}, "mean_difference": -6.55, "mean_absolute_difference_as_percent_of_the_mean_size": 18.2, "mean_absolute_difference_in_changes_between_members_as_percent_of_their_mean_size": 48.1}}}, {"quantity": "the energy of the change from the bare film, against free NH3 at 0 K, in eV for each (NH3 taken up)", "methods_and_checks": ["Single points, in VASP unless another code is named, on r²SCAN+rVV10 structures that the learned potential PET-MAD searched, at 0 K with static nuclei. One-shot HSE06 is HSE06's energy and levels on r²SCAN+rVV10's orbitals, without self-consistency. r²SCAN+rVV10's adsorption energies of water, with no vibrations, against 10 heats measured on oxides' powders: 39% off on average (our mark is 25%), and 10 are too large in size; the changes between them are 59% off (mark 50%), and 26 of 33 go the right way. This missed our marks. r²SCAN+rVV10's adsorption energies of water and ammonia, with no vibrations, against 6 from thermal desorption off single faces of TiO2 and MgO: 24% off on average (our mark is 25%), and 5 are too large in size; the changes between them are 40% off (mark 50%), and 6 of 6 go the right way. This met our marks. r²SCAN+rVV10's surface energies with water, against 7 measured on powders: 62% off on average (our mark is 25%), and 0 are too large in size; the changes between them are 92% off (mark 50%), and 13 of 17 go the right way. This missed our marks. A search with twice the effort, from another seed, found a lower form, by over 0.02 J/m², in 3 of 34 films with an ending or moved ions that keep their phase. The largest gain was 0.09 J/m², or 8% of their mean surface energy. The records give the forms so found, but a film with no such start may have missed as much."], "members": [{"member": "1 × (NH3 taken up) on each face", "r²SCAN+rVV10": -1.61, "r²SCAN": -1.446, "PBEsol": -1.443, "LDA": -1.801, "one-shot HSE06": -1.315, "HSE06": -1.318}, {"member": "2 × (NH3 taken up) on each face", "note": "The first empty level of the film lies so near the vacuum's that it may be a state of the vacuum.", "r²SCAN+rVV10": -1.289, "r²SCAN": -1.099, "PBEsol": -1.095, "LDA": -1.507, "one-shot HSE06": -0.907, "HSE06": -0.91}], "agreement": {"margin": 0.03, "all methods": {"on_each_member's_sign": {"agree": 2, "disagree": 0}, "on_each_pair's_order": {"agree": 1, "disagree": 0}}, "r²SCAN against r²SCAN+rVV10": {"on_each_member's_sign": {"agree": 2, "disagree": 0}, "on_each_pair's_order": {"agree": 1, "disagree": 0}, "mean_difference": 0.177, "mean_absolute_difference_as_percent_of_the_mean_size": 12.2, "mean_absolute_difference_in_changes_between_members_as_percent_of_their_mean_size": 8.1}, "PBEsol against r²SCAN+rVV10": {"on_each_member's_sign": {"agree": 2, "disagree": 0}, "on_each_pair's_order": {"agree": 1, "disagree": 0}, "mean_difference": 0.18, "mean_absolute_difference_as_percent_of_the_mean_size": 12.5, "mean_absolute_difference_in_changes_between_members_as_percent_of_their_mean_size": 8.4}, "LDA against r²SCAN+rVV10": {"on_each_member's_sign": {"agree": 2, "disagree": 0}, "on_each_pair's_order": {"agree": 1, "disagree": 0}, "mean_difference": -0.204, "mean_absolute_difference_as_percent_of_the_mean_size": 14.1, "mean_absolute_difference_in_changes_between_members_as_percent_of_their_mean_size": 8.4}, "one-shot HSE06 against r²SCAN+rVV10": {"on_each_member's_sign": {"agree": 2, "disagree": 0}, "on_each_pair's_order": {"agree": 1, "disagree": 0}, "mean_difference": 0.339, "mean_absolute_difference_as_percent_of_the_mean_size": 23.4, "mean_absolute_difference_in_changes_between_members_as_percent_of_their_mean_size": 27.1}, "HSE06 against r²SCAN+rVV10": {"on_each_member's_sign": {"agree": 2, "disagree": 0}, "on_each_pair's_order": {"agree": 1, "disagree": 0}, "mean_difference": 0.335, "mean_absolute_difference_as_percent_of_the_mean_size": 23.1, "mean_absolute_difference_in_changes_between_members_as_percent_of_their_mean_size": 27.1}}}, {"quantity": "the mean surface energy of its two faces, against free HF and H2O at 0 K, in J/m²", "methods_and_checks": ["Single points, in VASP unless another code is named, on r²SCAN+rVV10 structures that the learned potential PET-MAD searched, at 0 K with static nuclei. One-shot HSE06 is HSE06's energy and levels on r²SCAN+rVV10's orbitals, without self-consistency. It hasn't been checked against measurements. A search with twice the effort, from another seed, found a lower form, by over 0.02 J/m², in 3 of 34 films with an ending or moved ions that keep their phase. The largest gain was 0.09 J/m², or 8% of their mean surface energy. The records give the forms so found, but a film with no such start may have missed as much."], "members": [{"member": "1 × (O replaced by 2 F) on each face", "r²SCAN+rVV10": 0.493, "r²SCAN": 0.308, "PBEsol": 0.33, "LDA": 0.418, "one-shot HSE06": 0.304, "HSE06": 0.299}, {"member": "2 × (O replaced by 2 F) on each face", "note": "It lies on another cut of the crystal than the one that breaks the fewest bonds, on which it ended higher or left its phase. Like films may lie on either cut, and a difference between them can be mainly due to that. The bare film that its change counts from lies on another cut of the crystal, so that change includes rearranging the film from one cut to the other.", "r²SCAN+rVV10": -1.324, "r²SCAN": -1.462, "PBEsol": -1.225, "LDA": -1.359, "one-shot HSE06": -1.343, "HSE06": -1.348}], "agreement": {"margin": 0.02, "all methods": {"on_each_member's_sign": {"agree": 2, "disagree": 0}, "on_each_pair's_order": {"agree": 1, "disagree": 0}}, "r²SCAN against r²SCAN+rVV10": {"on_each_member's_sign": {"agree": 2, "disagree": 0}, "on_each_pair's_order": {"agree": 1, "disagree": 0}, "mean_difference": -0.161, "mean_absolute_difference_as_percent_of_the_mean_size": 17.8, "mean_absolute_difference_in_changes_between_members_as_percent_of_their_mean_size": 2.6}, "PBEsol against r²SCAN+rVV10": {"on_each_member's_sign": {"agree": 2, "disagree": 0}, "on_each_pair's_order": {"agree": 1, "disagree": 0}, "mean_difference": -0.032, "mean_absolute_difference_as_percent_of_the_mean_size": 14.4, "mean_absolute_difference_in_changes_between_members_as_percent_of_their_mean_size": 14.4}, "LDA against r²SCAN+rVV10": {"on_each_member's_sign": {"agree": 2, "disagree": 0}, "on_each_pair's_order": {"agree": 1, "disagree": 0}, "mean_difference": -0.055, "mean_absolute_difference_as_percent_of_the_mean_size": 6.1, "mean_absolute_difference_in_changes_between_members_as_percent_of_their_mean_size": 2.2}, "one-shot HSE06 against r²SCAN+rVV10": {"on_each_member's_sign": {"agree": 2, "disagree": 0}, "on_each_pair's_order": {"agree": 1, "disagree": 0}, "mean_difference": -0.104, "mean_absolute_difference_as_percent_of_the_mean_size": 11.4, "mean_absolute_difference_in_changes_between_members_as_percent_of_their_mean_size": 9.4}, "HSE06 against r²SCAN+rVV10": {"on_each_member's_sign": {"agree": 2, "disagree": 0}, "on_each_pair's_order": {"agree": 1, "disagree": 0}, "mean_difference": -0.109, "mean_absolute_difference_as_percent_of_the_mean_size": 12.0, "mean_absolute_difference_in_changes_between_members_as_percent_of_their_mean_size": 9.4}}}, {"quantity": "the film's energy over the compound's usual crystal, against free HF and H2O at 0 K, in meV per cation", "methods_and_checks": ["Single points, in VASP unless another code is named, on r²SCAN+rVV10 structures that the learned potential PET-MAD searched, at 0 K with static nuclei. One-shot HSE06 is HSE06's energy and levels on r²SCAN+rVV10's orbitals, without self-consistency. It hasn't been checked against measurements. A search with twice the effort, from another seed, found a lower form, by over 0.02 J/m², in 3 of 34 films with an ending or moved ions that keep their phase. The largest gain was 0.09 J/m², or 8% of their mean surface energy. The records give the forms so found, but a film with no such start may have missed as much."], "members": [{"member": "1 × (O replaced by 2 F) on each face", "r²SCAN+rVV10": 141.9, "r²SCAN": 88.8, "PBEsol": 95.1, "LDA": 120.5, "one-shot HSE06": 87.5, "HSE06": 86.2}, {"member": "2 × (O replaced by 2 F) on each face", "note": "It lies on another cut of the crystal than the one that breaks the fewest bonds, on which it ended higher or left its phase. Like films may lie on either cut, and a difference between them can be mainly due to that. The bare film that its change counts from lies on another cut of the crystal, so that change includes rearranging the film from one cut to the other.", "r²SCAN+rVV10": -381.5, "r²SCAN": -421.3, "PBEsol": -352.9, "LDA": -391.6, "one-shot HSE06": -386.8, "HSE06": -388.3}], "agreement": {"margin": 3.0, "all methods": {"on_each_member's_sign": {"agree": 2, "disagree": 0}, "on_each_pair's_order": {"agree": 1, "disagree": 0}}, "r²SCAN against r²SCAN+rVV10": {"on_each_member's_sign": {"agree": 2, "disagree": 0}, "on_each_pair's_order": {"agree": 1, "disagree": 0}, "mean_difference": -46.5, "mean_absolute_difference_as_percent_of_the_mean_size": 17.7, "mean_absolute_difference_in_changes_between_members_as_percent_of_their_mean_size": 2.5}, "PBEsol against r²SCAN+rVV10": {"on_each_member's_sign": {"agree": 2, "disagree": 0}, "on_each_pair's_order": {"agree": 1, "disagree": 0}, "mean_difference": -9.1, "mean_absolute_difference_as_percent_of_the_mean_size": 14.4, "mean_absolute_difference_in_changes_between_members_as_percent_of_their_mean_size": 14.4}, "LDA against r²SCAN+rVV10": {"on_each_member's_sign": {"agree": 2, "disagree": 0}, "on_each_pair's_order": {"agree": 1, "disagree": 0}, "mean_difference": -15.8, "mean_absolute_difference_as_percent_of_the_mean_size": 6.0, "mean_absolute_difference_in_changes_between_members_as_percent_of_their_mean_size": 2.2}, "one-shot HSE06 against r²SCAN+rVV10": {"on_each_member's_sign": {"agree": 2, "disagree": 0}, "on_each_pair's_order": {"agree": 1, "disagree": 0}, "mean_difference": -29.9, "mean_absolute_difference_as_percent_of_the_mean_size": 11.4, "mean_absolute_difference_in_changes_between_members_as_percent_of_their_mean_size": 9.4}, "HSE06 against r²SCAN+rVV10": {"on_each_member's_sign": {"agree": 2, "disagree": 0}, "on_each_pair's_order": {"agree": 1, "disagree": 0}, "mean_difference": -31.3, "mean_absolute_difference_as_percent_of_the_mean_size": 11.9, "mean_absolute_difference_in_changes_between_members_as_percent_of_their_mean_size": 9.3}}}, {"quantity": "the energy of the change from the bare film, against free HF and H2O at 0 K, in eV for each (O replaced by 2 F)", "methods_and_checks": ["Single points, in VASP unless another code is named, on r²SCAN+rVV10 structures that the learned potential PET-MAD searched, at 0 K with static nuclei. One-shot HSE06 is HSE06's energy and levels on r²SCAN+rVV10's orbitals, without self-consistency. It hasn't been checked against measurements. A search with twice the effort, from another seed, found a lower form, by over 0.02 J/m², in 3 of 34 films with an ending or moved ions that keep their phase. The largest gain was 0.09 J/m², or 8% of their mean surface energy. The records give the forms so found, but a film with no such start may have missed as much."], "members": [{"member": "1 × (O replaced by 2 F) on each face", "r²SCAN+rVV10": -2.521, "r²SCAN": -2.459, "PBEsol": -2.19, "LDA": -2.419, "one-shot HSE06": -2.286, "HSE06": -2.29}, {"member": "2 × (O replaced by 2 F) on each face", "note": "It lies on another cut of the crystal than the one that breaks the fewest bonds, on which it ended higher or left its phase. Like films may lie on either cut, and a difference between them can be mainly due to that. The bare film that its change counts from lies on another cut of the crystal, so that change includes rearranging the film from one cut to the other.", "r²SCAN+rVV10": -2.831, "r²SCAN": -2.76, "PBEsol": -2.439, "LDA": -2.746, "one-shot HSE06": -2.566, "HSE06": -2.569}], "agreement": {"margin": 0.03, "all methods": {"on_each_member's_sign": {"agree": 2, "disagree": 0}, "on_each_pair's_order": {"agree": 1, "disagree": 0}}, "r²SCAN against r²SCAN+rVV10": {"on_each_member's_sign": {"agree": 2, "disagree": 0}, "on_each_pair's_order": {"agree": 1, "disagree": 0}, "mean_difference": 0.0665, "mean_absolute_difference_as_percent_of_the_mean_size": 2.5, "mean_absolute_difference_in_changes_between_members_as_percent_of_their_mean_size": 2.9}, "PBEsol against r²SCAN+rVV10": {"on_each_member's_sign": {"agree": 2, "disagree": 0}, "on_each_pair's_order": {"agree": 1, "disagree": 0}, "mean_difference": 0.361, "mean_absolute_difference_as_percent_of_the_mean_size": 13.5, "mean_absolute_difference_in_changes_between_members_as_percent_of_their_mean_size": 19.7}, "LDA against r²SCAN+rVV10": {"on_each_member's_sign": {"agree": 2, "disagree": 0}, "on_each_pair's_order": {"agree": 1, "disagree": 0}, "mean_difference": 0.0935, "mean_absolute_difference_as_percent_of_the_mean_size": 3.5, "mean_absolute_difference_in_changes_between_members_as_percent_of_their_mean_size": 5.5}, "one-shot HSE06 against r²SCAN+rVV10": {"on_each_member's_sign": {"agree": 2, "disagree": 0}, "on_each_pair's_order": {"agree": 1, "disagree": 0}, "mean_difference": 0.25, "mean_absolute_difference_as_percent_of_the_mean_size": 9.3, "mean_absolute_difference_in_changes_between_members_as_percent_of_their_mean_size": 9.7}, "HSE06 against r²SCAN+rVV10": {"on_each_member's_sign": {"agree": 2, "disagree": 0}, "on_each_pair's_order": {"agree": 1, "disagree": 0}, "mean_difference": 0.246, "mean_absolute_difference_as_percent_of_the_mean_size": 9.2, "mean_absolute_difference_in_changes_between_members_as_percent_of_their_mean_size": 10.0}}}, {"quantity": "the mean surface energy of its two faces, against free NH3 and H2O at 0 K, in J/m²", "methods_and_checks": ["Single points, in VASP unless another code is named, on r²SCAN+rVV10 structures that the learned potential PET-MAD searched, at 0 K with static nuclei. One-shot HSE06 is HSE06's energy and levels on r²SCAN+rVV10's orbitals, without self-consistency. It hasn't been checked against measurements. A search with twice the effort, from another seed, found a lower form, by over 0.02 J/m², in 3 of 34 films with an ending or moved ions that keep their phase. The largest gain was 0.09 J/m², or 8% of their mean surface energy. The records give the forms so found, but a film with no such start may have missed as much."], "members": [{"member": "1 × (O replaced by NH) on each face", "r²SCAN+rVV10": 2.636, "r²SCAN": 2.438, "PBEsol": 2.189, "LDA": 2.392, "one-shot HSE06": 2.243, "HSE06": 2.243}, {"member": "2 × (O replaced by NH) on each face", "r²SCAN+rVV10": 2.977, "r²SCAN": 2.796, "PBEsol": 2.506, "LDA": 2.707, "one-shot HSE06": 2.578, "HSE06": 2.578}, {"member": "1 × (3 O replaced by 2 N) on each face", "r²SCAN+rVV10": 4.87, "r²SCAN": 4.605, "PBEsol": 4.154, "LDA": 4.578, "one-shot HSE06": 4.237, "HSE06": 4.239}], "agreement": {"margin": 0.02, "all methods": {"on_each_member's_sign": {"agree": 3, "disagree": 0}, "on_each_pair's_order": {"agree": 3, "disagree": 0}}, "r²SCAN against r²SCAN+rVV10": {"on_each_member's_sign": {"agree": 3, "disagree": 0}, "on_each_pair's_order": {"agree": 3, "disagree": 0}, "mean_difference": -0.215, "mean_absolute_difference_as_percent_of_the_mean_size": 6.1, "mean_absolute_difference_in_changes_between_members_as_percent_of_their_mean_size": 3.8}, "PBEsol against r²SCAN+rVV10": {"on_each_member's_sign": {"agree": 3, "disagree": 0}, "on_each_pair's_order": {"agree": 3, "disagree": 0}, "mean_difference": -0.545, "mean_absolute_difference_as_percent_of_the_mean_size": 15.6, "mean_absolute_difference_in_changes_between_members_as_percent_of_their_mean_size": 12.0}, "LDA against r²SCAN+rVV10": {"on_each_member's_sign": {"agree": 3, "disagree": 0}, "on_each_pair's_order": {"agree": 3, "disagree": 0}, "mean_difference": -0.269, "mean_absolute_difference_as_percent_of_the_mean_size": 7.7, "mean_absolute_difference_in_changes_between_members_as_percent_of_their_mean_size": 2.1}, "one-shot HSE06 against r²SCAN+rVV10": {"on_each_member's_sign": {"agree": 3, "disagree": 0}, "on_each_pair's_order": {"agree": 3, "disagree": 0}, "mean_difference": -0.475, "mean_absolute_difference_as_percent_of_the_mean_size": 13.6, "mean_absolute_difference_in_changes_between_members_as_percent_of_their_mean_size": 10.7}, "HSE06 against r²SCAN+rVV10": {"on_each_member's_sign": {"agree": 3, "disagree": 0}, "on_each_pair's_order": {"agree": 3, "disagree": 0}, "mean_difference": -0.474, "mean_absolute_difference_as_percent_of_the_mean_size": 13.6, "mean_absolute_difference_in_changes_between_members_as_percent_of_their_mean_size": 10.7}}}, {"quantity": "the film's energy over the compound's usual crystal, against free NH3 and H2O at 0 K, in meV per cation", "methods_and_checks": ["Single points, in VASP unless another code is named, on r²SCAN+rVV10 structures that the learned potential PET-MAD searched, at 0 K with static nuclei. One-shot HSE06 is HSE06's energy and levels on r²SCAN+rVV10's orbitals, without self-consistency. It hasn't been checked against measurements. A search with twice the effort, from another seed, found a lower form, by over 0.02 J/m², in 3 of 34 films with an ending or moved ions that keep their phase. The largest gain was 0.09 J/m², or 8% of their mean surface energy. The records give the forms so found, but a film with no such start may have missed as much."], "members": [{"member": "1 × (O replaced by NH) on each face", "r²SCAN+rVV10": 759.4, "r²SCAN": 702.3, "PBEsol": 630.5, "LDA": 688.9, "one-shot HSE06": 646.1, "HSE06": 646.0}, {"member": "2 × (O replaced by NH) on each face", "r²SCAN+rVV10": 857.5, "r²SCAN": 805.5, "PBEsol": 722.0, "LDA": 779.7, "one-shot HSE06": 742.8, "HSE06": 742.7}, {"member": "1 × (3 O replaced by 2 N) on each face", "r²SCAN+rVV10": 1403.0, "r²SCAN": 1326.6, "PBEsol": 1196.5, "LDA": 1318.9, "one-shot HSE06": 1220.7, "HSE06": 1221.1}], "agreement": {"margin": 3.0, "all methods": {"on_each_member's_sign": {"agree": 3, "disagree": 0}, "on_each_pair's_order": {"agree": 3, "disagree": 0}}, "r²SCAN against r²SCAN+rVV10": {"on_each_member's_sign": {"agree": 3, "disagree": 0}, "on_each_pair's_order": {"agree": 3, "disagree": 0}, "mean_difference": -61.8, "mean_absolute_difference_as_percent_of_the_mean_size": 6.1, "mean_absolute_difference_in_changes_between_members_as_percent_of_their_mean_size": 3.8}, "PBEsol against r²SCAN+rVV10": {"on_each_member's_sign": {"agree": 3, "disagree": 0}, "on_each_pair's_order": {"agree": 3, "disagree": 0}, "mean_difference": -157.0, "mean_absolute_difference_as_percent_of_the_mean_size": 15.6, "mean_absolute_difference_in_changes_between_members_as_percent_of_their_mean_size": 12.1}, "LDA against r²SCAN+rVV10": {"on_each_member's_sign": {"agree": 3, "disagree": 0}, "on_each_pair's_order": {"agree": 3, "disagree": 0}, "mean_difference": -77.5, "mean_absolute_difference_as_percent_of_the_mean_size": 7.7, "mean_absolute_difference_in_changes_between_members_as_percent_of_their_mean_size": 2.1}, "one-shot HSE06 against r²SCAN+rVV10": {"on_each_member's_sign": {"agree": 3, "disagree": 0}, "on_each_pair's_order": {"agree": 3, "disagree": 0}, "mean_difference": -137.0, "mean_absolute_difference_as_percent_of_the_mean_size": 13.6, "mean_absolute_difference_in_changes_between_members_as_percent_of_their_mean_size": 10.7}, "HSE06 against r²SCAN+rVV10": {"on_each_member's_sign": {"agree": 3, "disagree": 0}, "on_each_pair's_order": {"agree": 3, "disagree": 0}, "mean_difference": -137.0, "mean_absolute_difference_as_percent_of_the_mean_size": 13.6, "mean_absolute_difference_in_changes_between_members_as_percent_of_their_mean_size": 10.6}}}, {"quantity": "the energy of the change from the bare film, against free NH3 and H2O at 0 K, in eV for each (O replaced by NH)", "methods_and_checks": ["Single points, in VASP unless another code is named, on r²SCAN+rVV10 structures that the learned potential PET-MAD searched, at 0 K with static nuclei. One-shot HSE06 is HSE06's energy and levels on r²SCAN+rVV10's orbitals, without self-consistency. It hasn't been checked against measurements. A search with twice the effort, from another seed, found a lower form, by over 0.02 J/m², in 3 of 34 films with an ending or moved ions that keep their phase. The largest gain was 0.09 J/m², or 8% of their mean surface energy. The records give the forms so found, but a film with no such start may have missed as much."], "members": [{"member": "1 × (O replaced by NH) on each face", "r²SCAN+rVV10": 1.184, "r²SCAN": 1.222, "PBEsol": 1.022, "LDA": 0.991, "one-shot HSE06": 1.066, "HSE06": 1.068}, {"member": "2 × (O replaced by NH) on each face", "r²SCAN+rVV10": 0.886, "r²SCAN": 0.921, "PBEsol": 0.786, "LDA": 0.768, "one-shot HSE06": 0.823, "HSE06": 0.824}], "agreement": {"margin": 0.03, "all methods": {"on_each_member's_sign": {"agree": 2, "disagree": 0}, "on_each_pair's_order": {"agree": 1, "disagree": 0}}, "r²SCAN against r²SCAN+rVV10": {"on_each_member's_sign": {"agree": 2, "disagree": 0}, "on_each_pair's_order": {"agree": 1, "disagree": 0}, "mean_difference": 0.0365, "mean_absolute_difference_as_percent_of_the_mean_size": 3.5, "mean_absolute_difference_in_changes_between_members_as_percent_of_their_mean_size": 1.0}, "PBEsol against r²SCAN+rVV10": {"on_each_member's_sign": {"agree": 2, "disagree": 0}, "on_each_pair's_order": {"agree": 1, "disagree": 0}, "mean_difference": -0.131, "mean_absolute_difference_as_percent_of_the_mean_size": 12.7, "mean_absolute_difference_in_changes_between_members_as_percent_of_their_mean_size": 20.8}, "LDA against r²SCAN+rVV10": {"on_each_member's_sign": {"agree": 2, "disagree": 0}, "on_each_pair's_order": {"agree": 1, "disagree": 0}, "mean_difference": -0.155, "mean_absolute_difference_as_percent_of_the_mean_size": 15.0, "mean_absolute_difference_in_changes_between_members_as_percent_of_their_mean_size": 25.2}, "one-shot HSE06 against r²SCAN+rVV10": {"on_each_member's_sign": {"agree": 2, "disagree": 0}, "on_each_pair's_order": {"agree": 1, "disagree": 0}, "mean_difference": -0.0905, "mean_absolute_difference_as_percent_of_the_mean_size": 8.7, "mean_absolute_difference_in_changes_between_members_as_percent_of_their_mean_size": 18.5}, "HSE06 against r²SCAN+rVV10": {"on_each_member's_sign": {"agree": 2, "disagree": 0}, "on_each_pair's_order": {"agree": 1, "disagree": 0}, "mean_difference": -0.089, "mean_absolute_difference_as_percent_of_the_mean_size": 8.6, "mean_absolute_difference_in_changes_between_members_as_percent_of_their_mean_size": 18.1}}}, {"quantity": "the mean surface energy of its two faces, against free O2 at 0 K, in J/m²", "methods_and_checks": ["Single points, in VASP unless another code is named, on r²SCAN+rVV10 structures that the learned potential PET-MAD searched, at 0 K with static nuclei. One-shot HSE06 is HSE06's energy and levels on r²SCAN+rVV10's orbitals, without self-consistency. It hasn't been checked against measurements. A search with twice the effort, from another seed, found a lower form, by over 0.02 J/m², in 3 of 34 films with an ending or moved ions that keep their phase. The largest gain was 0.09 J/m², or 8% of their mean surface energy. The records give the forms so found, but a film with no such start may have missed as much."], "members": [{"member": "1 × (O added as a peroxide) on each face", "r²SCAN+rVV10": 2.146, "r²SCAN": 1.989, "PBEsol": 1.751, "LDA": 1.799, "one-shot HSE06": 1.974, "HSE06": 1.963}, {"member": "2 × (O added as a peroxide) on each face", "r²SCAN+rVV10": 2.204, "r²SCAN": 2.088, "PBEsol": 1.796, "LDA": 1.709, "one-shot HSE06": 2.108, "HSE06": 2.093}], "agreement": {"margin": 0.02, "all methods": {"on_each_member's_sign": {"agree": 2, "disagree": 0}, "on_each_pair's_order": {"agree": 0, "disagree": 1}}, "r²SCAN against r²SCAN+rVV10": {"on_each_member's_sign": {"agree": 2, "disagree": 0}, "on_each_pair's_order": {"agree": 1, "disagree": 0}, "mean_difference": -0.136, "mean_absolute_difference_as_percent_of_the_mean_size": 6.3, "mean_absolute_difference_in_changes_between_members_as_percent_of_their_mean_size": 70.7}, "PBEsol against r²SCAN+rVV10": {"on_each_member's_sign": {"agree": 2, "disagree": 0}, "on_each_pair's_order": {"agree": 1, "disagree": 0}, "mean_difference": -0.402, "mean_absolute_difference_as_percent_of_the_mean_size": 18.5, "mean_absolute_difference_in_changes_between_members_as_percent_of_their_mean_size": 22.4}, "LDA against r²SCAN+rVV10": {"on_each_member's_sign": {"agree": 2, "disagree": 0}, "on_each_pair's_order": {"agree": 0, "disagree": 1}, "mean_difference": -0.421, "mean_absolute_difference_as_percent_of_the_mean_size": 19.4, "mean_absolute_difference_in_changes_between_members_as_percent_of_their_mean_size": 255.2}, "one-shot HSE06 against r²SCAN+rVV10": {"on_each_member's_sign": {"agree": 2, "disagree": 0}, "on_each_pair's_order": {"agree": 1, "disagree": 0}, "mean_difference": -0.134, "mean_absolute_difference_as_percent_of_the_mean_size": 6.2, "mean_absolute_difference_in_changes_between_members_as_percent_of_their_mean_size": 131.0}, "HSE06 against r²SCAN+rVV10": {"on_each_member's_sign": {"agree": 2, "disagree": 0}, "on_each_pair's_order": {"agree": 1, "disagree": 0}, "mean_difference": -0.147, "mean_absolute_difference_as_percent_of_the_mean_size": 6.8, "mean_absolute_difference_in_changes_between_members_as_percent_of_their_mean_size": 124.1}}}, {"quantity": "the film's energy over the compound's usual crystal, against free O2 at 0 K, in meV per cation", "methods_and_checks": ["Single points, in VASP unless another code is named, on r²SCAN+rVV10 structures that the learned potential PET-MAD searched, at 0 K with static nuclei. One-shot HSE06 is HSE06's energy and levels on r²SCAN+rVV10's orbitals, without self-consistency. It hasn't been checked against measurements. A search with twice the effort, from another seed, found a lower form, by over 0.02 J/m², in 3 of 34 films with an ending or moved ions that keep their phase. The largest gain was 0.09 J/m², or 8% of their mean surface energy. The records give the forms so found, but a film with no such start may have missed as much."], "members": [{"member": "1 × (O added as a peroxide) on each face", "r²SCAN+rVV10": 618.3, "r²SCAN": 573.1, "PBEsol": 504.3, "LDA": 518.4, "one-shot HSE06": 568.7, "HSE06": 565.5}, {"member": "2 × (O added as a peroxide) on each face", "r²SCAN+rVV10": 634.8, "r²SCAN": 601.5, "PBEsol": 517.4, "LDA": 492.2, "one-shot HSE06": 607.3, "HSE06": 602.9}], "agreement": {"margin": 3.0, "all methods": {"on_each_member's_sign": {"agree": 2, "disagree": 0}, "on_each_pair's_order": {"agree": 0, "disagree": 1}}, "r²SCAN against r²SCAN+rVV10": {"on_each_member's_sign": {"agree": 2, "disagree": 0}, "on_each_pair's_order": {"agree": 1, "disagree": 0}, "mean_difference": -39.2, "mean_absolute_difference_as_percent_of_the_mean_size": 6.3, "mean_absolute_difference_in_changes_between_members_as_percent_of_their_mean_size": 72.1}, "PBEsol against r²SCAN+rVV10": {"on_each_member's_sign": {"agree": 2, "disagree": 0}, "on_each_pair's_order": {"agree": 1, "disagree": 0}, "mean_difference": -116.0, "mean_absolute_difference_as_percent_of_the_mean_size": 18.5, "mean_absolute_difference_in_changes_between_members_as_percent_of_their_mean_size": 20.6}, "LDA against r²SCAN+rVV10": {"on_each_member's_sign": {"agree": 2, "disagree": 0}, "on_each_pair's_order": {"agree": 0, "disagree": 1}, "mean_difference": -121.0, "mean_absolute_difference_as_percent_of_the_mean_size": 19.4, "mean_absolute_difference_in_changes_between_members_as_percent_of_their_mean_size": 258.8}, "one-shot HSE06 against r²SCAN+rVV10": {"on_each_member's_sign": {"agree": 2, "disagree": 0}, "on_each_pair's_order": {"agree": 1, "disagree": 0}, "mean_difference": -38.5, "mean_absolute_difference_as_percent_of_the_mean_size": 6.2, "mean_absolute_difference_in_changes_between_members_as_percent_of_their_mean_size": 133.9}, "HSE06 against r²SCAN+rVV10": {"on_each_member's_sign": {"agree": 2, "disagree": 0}, "on_each_pair's_order": {"agree": 1, "disagree": 0}, "mean_difference": -42.3, "mean_absolute_difference_as_percent_of_the_mean_size": 6.8, "mean_absolute_difference_in_changes_between_members_as_percent_of_their_mean_size": 126.7}}}, {"quantity": "the energy of the change from the bare film, against free O2 at 0 K, in eV for each (O added as a peroxide)", "methods_and_checks": ["Single points, in VASP unless another code is named, on r²SCAN+rVV10 structures that the learned potential PET-MAD searched, at 0 K with static nuclei. One-shot HSE06 is HSE06's energy and levels on r²SCAN+rVV10's orbitals, without self-consistency. It hasn't been checked against measurements. A search with twice the effort, from another seed, found a lower form, by over 0.02 J/m², in 3 of 34 films with an ending or moved ions that keep their phase. The largest gain was 0.09 J/m², or 8% of their mean surface energy. The records give the forms so found, but a film with no such start may have missed as much."], "members": [{"member": "1 × (O added as a peroxide) on each face", "r²SCAN+rVV10": 0.337, "r²SCAN": 0.446, "PBEsol": 0.265, "LDA": -0.032, "one-shot HSE06": 0.601, "HSE06": 0.585}, {"member": "2 × (O added as a peroxide) on each face", "r²SCAN+rVV10": 0.218, "r²SCAN": 0.309, "PBEsol": 0.172, "LDA": -0.094, "one-shot HSE06": 0.416, "HSE06": 0.405}], "agreement": {"margin": 0.03, "all methods": {"on_each_member's_sign": {"agree": 0, "disagree": 2}, "on_each_pair's_order": {"agree": 1, "disagree": 0}}, "r²SCAN against r²SCAN+rVV10": {"on_each_member's_sign": {"agree": 2, "disagree": 0}, "on_each_pair's_order": {"agree": 1, "disagree": 0}, "mean_difference": 0.1, "mean_absolute_difference_as_percent_of_the_mean_size": 36.0, "mean_absolute_difference_in_changes_between_members_as_percent_of_their_mean_size": 15.1}, "PBEsol against r²SCAN+rVV10": {"on_each_member's_sign": {"agree": 2, "disagree": 0}, "on_each_pair's_order": {"agree": 1, "disagree": 0}, "mean_difference": -0.059, "mean_absolute_difference_as_percent_of_the_mean_size": 21.3, "mean_absolute_difference_in_changes_between_members_as_percent_of_their_mean_size": 21.8}, "LDA against r²SCAN+rVV10": {"on_each_member's_sign": {"agree": 0, "disagree": 2}, "on_each_pair's_order": {"agree": 1, "disagree": 0}, "mean_difference": -0.341, "mean_absolute_difference_as_percent_of_the_mean_size": 122.7, "mean_absolute_difference_in_changes_between_members_as_percent_of_their_mean_size": 47.9}, "one-shot HSE06 against r²SCAN+rVV10": {"on_each_member's_sign": {"agree": 2, "disagree": 0}, "on_each_pair's_order": {"agree": 1, "disagree": 0}, "mean_difference": 0.231, "mean_absolute_difference_as_percent_of_the_mean_size": 83.2, "mean_absolute_difference_in_changes_between_members_as_percent_of_their_mean_size": 55.5}, "HSE06 against r²SCAN+rVV10": {"on_each_member's_sign": {"agree": 2, "disagree": 0}, "on_each_pair's_order": {"agree": 1, "disagree": 0}, "mean_difference": 0.217, "mean_absolute_difference_as_percent_of_the_mean_size": 78.4, "mean_absolute_difference_in_changes_between_members_as_percent_of_their_mean_size": 51.3}}}]}